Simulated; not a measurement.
{"material": "Re in Rh at 500 K", "family": "solutes at the grain boundaries of liners, plugs and other chip metals", "design": {"metal": "Rh", "solute": "Re", "kelvin": 500}, "subject": "A solute's segregation to high-angle grain boundaries of a metal", "method": "The DFT code: r²SCAN with PAW at 420 eV and Gaussian smearing of 0.2 eV, extrapolated to none, with spin where the host is Co, and a starting spin on solutes that may keep one. One solute lies in a crystal of 96 to 128 atoms, or at one of three high-angle boundaries in a periodic bicrystal of 80 to 112. The learned potential PET-OMat (or PET-MAD, for Ti, and for O and F in Co, Mo and W) picks up to four sites at each, and DFT relaxes them. The boundaries' widths, the harmonic vibrations and the thermal expansion come from such a potential. White and Coghlan's isotherm combines the sites. Each energy is corrected, from DFT's stress, for the strain that the cell would release if the grain could swell or the boundary widen. The boundary's stiffness is the potential's.", "check_against_measurements": {"summary": "No usable free energy of one solute was found measured in any of these metals, so the checks are on others. On fourteen pairs in Cu, Ni, Al, Pt and Nb, the change between two solutes was 0.28 eV off, against 0.46 for predicting no change, and on ten in Fe it was 0.55 against 0.35, mostly since P and S were 1.1 and 0.7 eV too strong, with nearly every large change in the right direction. The measured values were about 0.6 of ours, so the error grows with the strength. Four pairs in hcp metals were checked, which is too few for a verdict. Ca and Y in Mg (−0.37 and −0.25 eV) were near the −0.32 and −0.27 that we derived from single boundaries' profiles (Mouhib 2024, whose own value from the peak is about −0.16, and Robson 2016). Co and Cr in Zr were too strong by 1.2 and 0.5 eV, against tracer diffusion's −0.07 and 0 (Corvalán Moya 2007), and the cause is unchecked. In an as-grown Ru film, which needn't be at equilibrium, one impurity that segregates in our calculation wasn't enriched at the boundaries (Wang and co-workers). Nothing checks the deepest site or the added volume, and the clean boundaries' energies, which the reports print, failed a check against hot metals, by threefold in W and Mo.", "properties": {"free energy of segregation to the boundaries": {"bar": "unchecked", "least_change_taken_as_resolved": "0.7 eV"}}, "failed": {"a clean boundary's energy": "an error in a change of 0.60 in the logarithm, against a bar of 0.30 and 0.50 for predicting no change"}}, "limits": "Three ordered boundaries stand for a polycrystal's. The sites fill independently, so solutes neither attract nor repel one another, beyond their own images 5 to 10 Å away. Whether the solute would dissolve or precipitate isn't tested. A site is set aside if the boundary rebuilds around it and stays so without the solute. In the small cell one grain can slide about 1 Å towards a solute. Such sites are kept, and their number is rough. A solute with no preference comes out near −0.05 eV, since the sites that are counted can make several monolayers. The boundaries in Ti, hcp Co and Au include twins or other boundaries of low energy, since some that are more general rebuild in the potential. r²SCAN in the DFT code gives hcp Co a fault of −75 mJ/m², against a measured 27 (Korner 1983), and magnetises Pd, which is held nonmagnetic here. The causes are unchecked. A solute with spin starts from one state in each cell, and no lower one is sought. In test cells of non-magnetic metals, of which only Cu's had a grain boundary, other starts lowered none by more than 0.13 eV, except Co in Au (0.7 eV). At the twist boundaries of Ti and hcp Co, the k-mesh lacks some of the cell's symmetry along its long axis, which the DFT code may warn of. The effect wasn't measured.", "values": [{"property": "volume that one dissolved atom adds", "value": 0.686, "unit": "Å³"}, {"property": "free energy of segregation to the boundaries", "value": -0.156, "unit": "eV"}, {"property": "segregation energy at the deepest site that was calculated", "value": -0.154, "unit": "eV"}], "free_energy_of_segregation_eV_by_kelvin": {"400": -0.15, "500": -0.156, "600": -0.162, "700": -0.17, "800": -0.179, "900": -0.188}, "report": "Rh is fcc here, with a = 3.800 Å and a bulk modulus of 282 GPa.\nIn the grain, Re (in place of one Rh, 12 neighbours at 2.66 Å and the next at 3.81) changes the volume by +0.69 Å³, or +5% of one Rh atom's. The learned potential PET-OMat relaxed that cell, and r²SCAN's forces on it were too small to ask for a further step.\nThe energy to move one Re from the grain to each site, without vibrations, so that a negative one attracts it. The learned potential PET-OMat picked and first relaxed these sites, and r²SCAN in the DFT code relaxed them further wherever its forces asked for that. A site's number names a place in that clean boundary, and is the same for every solute in this metal. Its count can take in other sites that are nearly alike.\n  Σ5(210) tilt, clean 1.48 J/m² at 0 K:\n    -0.13 eV, counted as 6.2 sites/nm² (in place of one Rh, 0.0 Å from site 1, with like sites only 2.37 Å apart, 10 neighbours at 2.35–2.85 Å and the next at 3.63)\n    -0.09 eV, counted as 6.2 sites/nm² (in place of one Rh, 0.0 Å from site 1, with like sites only 2.37 Å apart, 10 neighbours at 2.35–2.84 Å and the next at 3.61)\n    -0.06 eV, counted as 12.4 sites/nm² (in place of one Rh, 0.1 Å from site 4, 12 neighbours at 2.56–2.79 Å and the next at 3.72)\n  Σ9(221) tilt, clean 1.19 J/m² at 0 K:\n    -0.13 eV, counted as 9.2 sites/nm² (in place of one Rh, 0.0 Å from site 6, with like sites only 2.68 Å apart, 12 neighbours at 2.64–2.70 Å and the next at 3.78)\n    -0.03 eV, counted as 9.2 sites/nm² (in place of one Rh, 0.0 Å from site 1, with like sites only 2.69 Å apart, 10 neighbours at 2.43–2.67 Å and the next at 3.68)\n    +0.04 eV, counted as 9.2 sites/nm² (in place of one Rh, 0.0 Å from site 5, with like sites only 2.69 Å apart, 12 neighbours at 2.62–2.69 Å and the next at 3.75)\n  Σ5(100) twist, clean 1.22 J/m² at 0 K:\n    -0.15 eV, counted as 22.2 sites/nm² (in place of one Rh, 0.1 Å from site 3, with like sites only 2.67 Å apart, 12 neighbours at 2.60–2.72 Å and the next at 3.78)\n    +0.07 eV, counted as 22.2 sites/nm² (in place of one Rh, 0.1 Å from site 1, with like sites only 2.46 Å apart, 10 neighbours at 2.44–2.80 Å and the next at 3.52)\n    +0.14 eV, counted as 2.8 sites/nm² (in place of one Rh, 0.0 Å from site 4, 12 neighbours at 2.66 Å and the next at 3.79)\nTo the three boundaries together, at 500 K and a quarter of a monolayer, the free energy of segregation is -0.16 eV. It would be -0.14 without the vibrations and thermal expansion, which are the learned potential's, on the structures that it relaxed.", "cells": [{"cell": "clean grain", "k_mesh": [6, 6, 6], "energy_eV": -692849.3279165209, "stress_GPa": [[-0.2297, 0.0, -0.0], [0.0, -0.2297, 0.0], [-0.0, 0.0, -0.2297]], "total_site_moment_bohr_magnetons": 0.0, "start_made_by": "the ideal lattice", "start_angstrom": {"symbols": ["Rh", "Rh", "Rh", "Rh", "Rh", "Rh", "Rh", "Rh", "Rh", "Rh", "Rh", "Rh", "Rh", "Rh", "Rh", "Rh", "Rh", "Rh", "Rh", "Rh", "Rh", "Rh", "Rh", "Rh", "Rh", "Rh", "Rh", "Rh", "Rh", "Rh", "Rh", "Rh", "Rh", "Rh", "Rh", "Rh", "Rh", "Rh", "Rh", "Rh", "Rh", "Rh", "Rh", "Rh", "Rh", "Rh", "Rh", "Rh", "Rh", "Rh", "Rh", "Rh", "Rh", "Rh", "Rh", "Rh", "Rh", "Rh", "Rh", "Rh", "Rh", "Rh", "Rh", "Rh", "Rh", "Rh", "Rh", "Rh", "Rh", "Rh", "Rh", "Rh", "Rh", "Rh", "Rh", "Rh", "Rh", "Rh", "Rh", "Rh", "Rh", "Rh", "Rh", "Rh", "Rh", "Rh", "Rh", "Rh", "Rh", "Rh", "Rh", "Rh", "Rh", "Rh", "Rh", "Rh", "Rh", "Rh", "Rh", "Rh", "Rh", "Rh", "Rh", "Rh", "Rh", "Rh", "Rh", "Rh"], "cell": [[11.3991, 0.0, 0.0], [0.0, 11.3991, 0.0], [0.0, 0.0, 11.3991]], "positions": [[0.0, 0.0, 0.0], [0.0, 1.89985, 1.89985], [1.89985, 0.0, 1.89985], [1.89985, 1.89985, 0.0], [0.0, 0.0, 3.7997], [0.0, 1.89985, 5.69955], [1.89985, 0.0, 5.69955], [1.89985, 1.89985, 3.7997], [0.0, 0.0, 7.5994], [0.0, 1.89985, 9.49925], [1.89985, 0.0, 9.49925], [1.89985, 1.89985, 7.5994], [0.0, 3.7997, 0.0], [0.0, 5.69955, 1.89985], [1.89985, 3.7997, 1.89985], [1.89985, 5.69955, 0.0], [0.0, 3.7997, 3.7997], [0.0, 5.69955, 5.69955], [1.89985, 3.7997, 5.69955], [1.89985, 5.69955, 3.7997], [0.0, 3.7997, 7.5994], [0.0, 5.69955, 9.49925], [1.89985, 3.7997, 9.49925], [1.89985, 5.69955, 7.5994], [0.0, 7.5994, 0.0], [0.0, 9.49925, 1.89985], [1.89985, 7.5994, 1.89985], [1.89985, 9.49925, 0.0], [0.0, 7.5994, 3.7997], [0.0, 9.49925, 5.69955], [1.89985, 7.5994, 5.69955], [1.89985, 9.49925, 3.7997], [0.0, 7.5994, 7.5994], [0.0, 9.49925, 9.49925], [1.89985, 7.5994, 9.49925], [1.89985, 9.49925, 7.5994], [3.7997, 0.0, 0.0], [3.7997, 1.89985, 1.89985], [5.69955, 0.0, 1.89985], [5.69955, 1.89985, 0.0], [3.7997, 0.0, 3.7997], [3.7997, 1.89985, 5.69955], [5.69955, 0.0, 5.69955], [5.69955, 1.89985, 3.7997], [3.7997, 0.0, 7.5994], [3.7997, 1.89985, 9.49925], [5.69955, 0.0, 9.49925], [5.69955, 1.89985, 7.5994], [3.7997, 3.7997, 0.0], [3.7997, 5.69955, 1.89985], [5.69955, 3.7997, 1.89985], [5.69955, 5.69955, 0.0], [3.7997, 3.7997, 3.7997], [3.7997, 5.69955, 5.69955], [5.69955, 3.7997, 5.69955], [5.69955, 5.69955, 3.7997], [3.7997, 3.7997, 7.5994], [3.7997, 5.69955, 9.49925], [5.69955, 3.7997, 9.49925], [5.69955, 5.69955, 7.5994], [3.7997, 7.5994, 0.0], [3.7997, 9.49925, 1.89985], [5.69955, 7.5994, 1.89985], [5.69955, 9.49925, 0.0], [3.7997, 7.5994, 3.7997], [3.7997, 9.49925, 5.69955], [5.69955, 7.5994, 5.69955], [5.69955, 9.49925, 3.7997], [3.7997, 7.5994, 7.5994], [3.7997, 9.49925, 9.49925], [5.69955, 7.5994, 9.49925], [5.69955, 9.49925, 7.5994], [7.5994, 0.0, 0.0], [7.5994, 1.89985, 1.89985], [9.49925, 0.0, 1.89985], [9.49925, 1.89985, 0.0], [7.5994, 0.0, 3.7997], [7.5994, 1.89985, 5.69955], [9.49925, 0.0, 5.69955], [9.49925, 1.89985, 3.7997], [7.5994, 0.0, 7.5994], [7.5994, 1.89985, 9.49925], [9.49925, 0.0, 9.49925], [9.49925, 1.89985, 7.5994], [7.5994, 3.7997, 0.0], [7.5994, 5.69955, 1.89985], [9.49925, 3.7997, 1.89985], [9.49925, 5.69955, 0.0], [7.5994, 3.7997, 3.7997], [7.5994, 5.69955, 5.69955], [9.49925, 3.7997, 5.69955], [9.49925, 5.69955, 3.7997], [7.5994, 3.7997, 7.5994], [7.5994, 5.69955, 9.49925], [9.49925, 3.7997, 9.49925], [9.49925, 5.69955, 7.5994], [7.5994, 7.5994, 0.0], [7.5994, 9.49925, 1.89985], [9.49925, 7.5994, 1.89985], [9.49925, 9.49925, 0.0], [7.5994, 7.5994, 3.7997], [7.5994, 9.49925, 5.69955], [9.49925, 7.5994, 5.69955], [9.49925, 9.49925, 3.7997], [7.5994, 7.5994, 7.5994], [7.5994, 9.49925, 9.49925], [9.49925, 7.5994, 9.49925], [9.49925, 9.49925, 7.5994]]}, "relaxed_by_dft_angstrom": {"symbols": ["Rh", "Rh", "Rh", "Rh", "Rh", "Rh", "Rh", "Rh", "Rh", "Rh", "Rh", "Rh", "Rh", "Rh", "Rh", "Rh", "Rh", "Rh", "Rh", "Rh", "Rh", "Rh", "Rh", "Rh", "Rh", "Rh", "Rh", "Rh", "Rh", "Rh", "Rh", "Rh", "Rh", "Rh", "Rh", "Rh", "Rh", "Rh", "Rh", "Rh", "Rh", "Rh", "Rh", "Rh", "Rh", "Rh", "Rh", "Rh", "Rh", "Rh", "Rh", "Rh", "Rh", "Rh", "Rh", "Rh", "Rh", "Rh", "Rh", "Rh", "Rh", "Rh", "Rh", "Rh", "Rh", "Rh", "Rh", "Rh", "Rh", "Rh", "Rh", "Rh", "Rh", "Rh", "Rh", "Rh", "Rh", "Rh", "Rh", "Rh", "Rh", "Rh", "Rh", "Rh", "Rh", "Rh", "Rh", "Rh", "Rh", "Rh", "Rh", "Rh", "Rh", "Rh", "Rh", "Rh", "Rh", "Rh", "Rh", "Rh", "Rh", "Rh", "Rh", "Rh", "Rh", "Rh", "Rh", "Rh"], "cell": [[11.3991, 0.0, 0.0], [0.0, 11.3991, 0.0], [0.0, 0.0, 11.3991]], "positions": [[-0.0, -0.0, -0.0], [-0.0, 1.89985, 1.89985], [1.89985, -0.0, 1.89985], [1.89985, 1.89985, -0.0], [-0.0, -0.0, 3.7997], [-0.0, 1.89985, 5.69955], [1.89985, -0.0, 5.69955], [1.89985, 1.89985, 3.7997], [-0.0, -0.0, 7.5994], [-0.0, 1.89985, 9.49925], [1.89985, -0.0, 9.49925], [1.89985, 1.89985, 7.5994], [-0.0, 3.7997, -0.0], [-0.0, 5.69955, 1.89985], [1.89985, 3.7997, 1.89985], [1.89985, 5.69955, -0.0], [-0.0, 3.7997, 3.7997], [-0.0, 5.69955, 5.69955], [1.89985, 3.7997, 5.69955], [1.89985, 5.69955, 3.7997], [-0.0, 3.7997, 7.5994], [-0.0, 5.69955, 9.49925], [1.89985, 3.7997, 9.49925], [1.89985, 5.69955, 7.5994], [-0.0, 7.5994, -0.0], [-0.0, 9.49925, 1.89985], [1.89985, 7.5994, 1.89985], [1.89985, 9.49925, -0.0], [-0.0, 7.5994, 3.7997], [-0.0, 9.49925, 5.69955], [1.89985, 7.5994, 5.69955], [1.89985, 9.49925, 3.7997], [-0.0, 7.5994, 7.5994], [-0.0, 9.49925, 9.49925], [1.89985, 7.5994, 9.49925], [1.89985, 9.49925, 7.5994], [3.7997, -0.0, -0.0], [3.7997, 1.89985, 1.89985], [5.69955, -0.0, 1.89985], [5.69955, 1.89985, -0.0], [3.7997, -0.0, 3.7997], [3.7997, 1.89985, 5.69955], [5.69955, -0.0, 5.69955], [5.69955, 1.89985, 3.7997], [3.7997, -0.0, 7.5994], [3.7997, 1.89985, 9.49925], [5.69955, -0.0, 9.49925], [5.69955, 1.89985, 7.5994], [3.7997, 3.7997, -0.0], [3.7997, 5.69955, 1.89985], [5.69955, 3.7997, 1.89985], [5.69955, 5.69955, -0.0], [3.7997, 3.7997, 3.7997], [3.7997, 5.69955, 5.69955], [5.69955, 3.7997, 5.69955], [5.69955, 5.69955, 3.7997], [3.7997, 3.7997, 7.5994], [3.7997, 5.69955, 9.49925], [5.69955, 3.7997, 9.49925], [5.69955, 5.69955, 7.5994], [3.7997, 7.5994, -0.0], [3.7997, 9.49925, 1.89985], [5.69955, 7.5994, 1.89985], [5.69955, 9.49925, -0.0], [3.7997, 7.5994, 3.7997], [3.7997, 9.49925, 5.69955], [5.69955, 7.5994, 5.69955], [5.69955, 9.49925, 3.7997], [3.7997, 7.5994, 7.5994], [3.7997, 9.49925, 9.49925], [5.69955, 7.5994, 9.49925], [5.69955, 9.49925, 7.5994], [7.5994, -0.0, -0.0], [7.5994, 1.89985, 1.89985], [9.49925, -0.0, 1.89985], [9.49925, 1.89985, -0.0], [7.5994, -0.0, 3.7997], [7.5994, 1.89985, 5.69955], [9.49925, -0.0, 5.69955], [9.49925, 1.89985, 3.7997], [7.5994, -0.0, 7.5994], [7.5994, 1.89985, 9.49925], [9.49925, -0.0, 9.49925], [9.49925, 1.89985, 7.5994], [7.5994, 3.7997, -0.0], [7.5994, 5.69955, 1.89985], [9.49925, 3.7997, 1.89985], [9.49925, 5.69955, -0.0], [7.5994, 3.7997, 3.7997], [7.5994, 5.69955, 5.69955], [9.49925, 3.7997, 5.69955], [9.49925, 5.69955, 3.7997], [7.5994, 3.7997, 7.5994], [7.5994, 5.69955, 9.49925], [9.49925, 3.7997, 9.49925], [9.49925, 5.69955, 7.5994], [7.5994, 7.5994, -0.0], [7.5994, 9.49925, 1.89985], [9.49925, 7.5994, 1.89985], [9.49925, 9.49925, -0.0], [7.5994, 7.5994, 3.7997], [7.5994, 9.49925, 5.69955], [9.49925, 7.5994, 5.69955], [9.49925, 9.49925, 3.7997], [7.5994, 7.5994, 7.5994], [7.5994, 9.49925, 9.49925], [9.49925, 7.5994, 9.49925], [9.49925, 9.49925, 7.5994]]}}, {"cell": "grain with one Re", "site": "in place of one Rh, 12 neighbours at 2.66 Å and the next at 3.81", "energy_from_the_grain_eV": 0.0, "k_mesh": [6, 6, 6], "energy_eV": -697315.4772154932, "stress_GPa": [[-0.3604, 0.0, -0.0], [0.0, -0.3604, -0.0], [-0.0, -0.0, -0.3604]], "total_site_moment_bohr_magnetons": 0.0, "start_made_by": "relaxation in the learned potential PET-OMat", "start_angstrom": {"symbols": ["Re", "Rh", "Rh", "Rh", "Rh", "Rh", "Rh", "Rh", "Rh", "Rh", "Rh", "Rh", "Rh", "Rh", "Rh", "Rh", "Rh", "Rh", "Rh", "Rh", "Rh", "Rh", "Rh", "Rh", "Rh", "Rh", "Rh", "Rh", "Rh", "Rh", "Rh", "Rh", "Rh", "Rh", "Rh", "Rh", "Rh", "Rh", "Rh", "Rh", "Rh", "Rh", "Rh", "Rh", "Rh", "Rh", "Rh", "Rh", "Rh", "Rh", "Rh", "Rh", "Rh", "Rh", "Rh", "Rh", "Rh", "Rh", "Rh", "Rh", "Rh", "Rh", "Rh", "Rh", "Rh", "Rh", "Rh", "Rh", "Rh", "Rh", "Rh", "Rh", "Rh", "Rh", "Rh", "Rh", "Rh", "Rh", "Rh", "Rh", "Rh", "Rh", "Rh", "Rh", "Rh", "Rh", "Rh", "Rh", "Rh", "Rh", "Rh", "Rh", "Rh", "Rh", "Rh", "Rh", "Rh", "Rh", "Rh", "Rh", "Rh", "Rh", "Rh", "Rh", "Rh", "Rh", "Rh", "Rh"], "cell": [[11.3991, 0.0, 0.0], [0.0, 11.3991, 0.0], [0.0, 0.0, 11.3991]], "positions": [[0.001142, 0.002503, 0.005775], [0.001142, 1.886834, 1.890106], [1.885472, 0.002503, 1.890106], [1.885472, 1.886834, 0.005775], [0.001142, 0.002503, 3.815303], [0.001142, 1.903118, 5.705325], [1.901756, 0.002503, 5.705325], [1.900604, 1.901966, 3.803082], [0.001142, 0.002503, 7.595348], [0.001142, 1.886834, 9.520544], [1.885472, 0.002503, 9.520544], [1.900604, 1.901966, 7.607568], [0.001142, 3.812031, 0.005775], [0.001142, 5.702053, 1.90639], [1.900604, 3.79981, 1.905238], [1.901756, 5.702053, 0.005775], [0.001142, 3.815906, 3.819178], [0.001142, 5.702053, 5.705325], [1.904135, 3.800811, 5.705325], [1.904135, 5.702053, 3.804083], [0.001142, 3.815906, 7.591473], [0.001142, 5.702053, 9.504261], [1.900604, 3.79981, 9.505413], [1.904135, 5.702053, 7.606568], [0.001142, 7.592076, 0.005775], [0.001142, 9.517272, 1.890106], [1.900604, 7.604296, 1.905238], [1.885472, 9.517272, 0.005775], [0.001142, 7.588201, 3.819178], [0.001142, 9.500989, 5.705325], [1.904135, 7.603296, 5.705325], [1.900604, 9.502141, 3.803082], [0.001142, 7.588201, 7.591473], [0.001142, 9.517272, 9.520544], [1.900604, 7.604296, 9.505413], [1.900604, 9.502141, 7.607568], [3.810669, 0.002503, 0.005775], [3.798449, 1.901966, 1.905238], [5.700692, 0.002503, 1.90639], [5.700692, 1.903118, 0.005775], [3.814544, 0.002503, 3.819178], [3.799449, 1.905496, 5.705325], [5.700692, 0.002503, 5.705325], [5.700692, 1.905496, 3.804083], [3.814544, 0.002503, 7.591473], [3.798449, 1.901966, 9.505413], [5.700692, 0.002503, 9.504261], [5.700692, 1.905496, 7.606568], [3.814544, 3.815906, 0.005775], [3.799449, 5.702053, 1.908768], [5.700692, 3.800811, 1.908768], [5.700692, 5.702053, 0.005775], [3.799371, 3.800732, 3.804004], [3.801905, 5.702053, 5.705325], [5.700692, 3.803266, 5.705325], [5.700692, 5.702053, 3.806538], [3.799371, 3.800732, 7.606646], [3.799449, 5.702053, 9.501882], [5.700692, 3.800811, 9.501882], [5.700692, 5.702053, 7.604112], [3.814544, 7.588201, 0.005775], [3.798449, 9.502141, 1.905238], [5.700692, 7.603296, 1.908768], [5.700692, 9.500989, 0.005775], [3.799371, 7.603374, 3.804004], [3.799449, 9.49861, 5.705325], [5.700692, 7.60084, 5.705325], [5.700692, 9.49861, 3.804083], [3.799371, 7.603374, 7.606646], [3.798449, 9.502141, 9.505413], [5.700692, 7.603296, 9.501882], [5.700692, 9.49861, 7.606568], [7.590714, 0.002503, 0.005775], [7.602935, 1.901966, 1.905238], [9.515911, 0.002503, 1.890106], [9.515911, 1.886834, 0.005775], [7.586839, 0.002503, 3.819178], [7.601934, 1.905496, 5.705325], [9.499627, 0.002503, 5.705325], [9.500779, 1.901966, 3.803082], [7.586839, 0.002503, 7.591473], [7.602935, 1.901966, 9.505413], [9.515911, 0.002503, 9.520544], [9.500779, 1.901966, 7.607568], [7.586839, 3.815906, 0.005775], [7.601934, 5.702053, 1.908768], [9.500779, 3.79981, 1.905238], [9.499627, 5.702053, 0.005775], [7.602012, 3.800732, 3.804004], [7.599478, 5.702053, 5.705325], [9.497249, 3.800811, 5.705325], [9.497249, 5.702053, 3.804083], [7.602012, 3.800732, 7.606646], [7.601934, 5.702053, 9.501882], [9.500779, 3.79981, 9.505413], [9.497249, 5.702053, 7.606568], [7.586839, 7.588201, 0.005775], [7.602935, 9.502141, 1.905238], [9.500779, 7.604296, 1.905238], [9.515911, 9.517272, 0.005775], [7.602012, 7.603374, 3.804004], [7.601934, 9.49861, 5.705325], [9.497249, 7.603296, 5.705325], [9.500779, 9.502141, 3.803082], [7.602012, 7.603374, 7.606646], [7.602935, 9.502141, 9.505413], [9.500779, 7.604296, 9.505413], [9.500779, 9.502141, 7.607568]]}, "relaxed_by_dft_angstrom": {"symbols": ["Re", "Rh", "Rh", "Rh", "Rh", "Rh", "Rh", "Rh", "Rh", "Rh", "Rh", "Rh", "Rh", "Rh", "Rh", "Rh", "Rh", "Rh", "Rh", "Rh", "Rh", "Rh", "Rh", "Rh", "Rh", "Rh", "Rh", "Rh", "Rh", "Rh", "Rh", "Rh", "Rh", "Rh", "Rh", "Rh", "Rh", "Rh", "Rh", "Rh", "Rh", "Rh", "Rh", "Rh", "Rh", "Rh", "Rh", "Rh", "Rh", "Rh", "Rh", "Rh", "Rh", "Rh", "Rh", "Rh", "Rh", "Rh", "Rh", "Rh", "Rh", "Rh", "Rh", "Rh", "Rh", "Rh", "Rh", "Rh", "Rh", "Rh", "Rh", "Rh", "Rh", "Rh", "Rh", "Rh", "Rh", "Rh", "Rh", "Rh", "Rh", "Rh", "Rh", "Rh", "Rh", "Rh", "Rh", "Rh", "Rh", "Rh", "Rh", "Rh", "Rh", "Rh", "Rh", "Rh", "Rh", "Rh", "Rh", "Rh", "Rh", "Rh", "Rh", "Rh", "Rh", "Rh", "Rh", "Rh"], "cell": [[11.3991, 0.0, 0.0], [0.0, 11.3991, 0.0], [0.0, 0.0, 11.3991]], "positions": [[0.001142, 0.002503, 0.005775], [0.001142, 1.886834, 1.890106], [1.885473, 0.002503, 1.890106], [1.885473, 1.886834, 0.005775], [0.001142, 0.002503, 3.815303], [0.001142, 1.903118, 5.705325], [1.901756, 0.002503, 5.705325], [1.900604, 1.901966, 3.803082], [0.001142, 0.002503, 7.595348], [0.001142, 1.886834, 9.520544], [1.885473, 0.002503, 9.520544], [1.900604, 1.901966, 7.607568], [0.001142, 3.812031, 0.005775], [0.001142, 5.702053, 1.90639], [1.900604, 3.79981, 1.905238], [1.901756, 5.702053, 0.005775], [0.001142, 3.815906, 3.819178], [0.001142, 5.702053, 5.705325], [1.904135, 3.800811, 5.705325], [1.904135, 5.702053, 3.804083], [0.001142, 3.815906, 7.591473], [0.001142, 5.702053, 9.504261], [1.900604, 3.79981, 9.505413], [1.904135, 5.702053, 7.606568], [0.001142, 7.592076, 0.005775], [0.001142, 9.517272, 1.890106], [1.900604, 7.604296, 1.905238], [1.885473, 9.517272, 0.005775], [0.001142, 7.588201, 3.819178], [0.001142, 9.500989, 5.705325], [1.904135, 7.603296, 5.705325], [1.900604, 9.502141, 3.803082], [0.001142, 7.588201, 7.591473], [0.001142, 9.517272, 9.520544], [1.900604, 7.604296, 9.505413], [1.900604, 9.502141, 7.607568], [3.810669, 0.002503, 0.005775], [3.798449, 1.901966, 1.905238], [5.700692, 0.002503, 1.90639], [5.700692, 1.903118, 0.005775], [3.814544, 0.002503, 3.819178], [3.799449, 1.905496, 5.705325], [5.700692, 0.002503, 5.705325], [5.700692, 1.905496, 3.804083], [3.814544, 0.002503, 7.591473], [3.798449, 1.901966, 9.505413], [5.700692, 0.002503, 9.504261], [5.700692, 1.905496, 7.606568], [3.814544, 3.815906, 0.005775], [3.799449, 5.702053, 1.908768], [5.700692, 3.800811, 1.908768], [5.700692, 5.702053, 0.005775], [3.799371, 3.800732, 3.804004], [3.801905, 5.702053, 5.705325], [5.700692, 3.803266, 5.705325], [5.700692, 5.702053, 3.806538], [3.799371, 3.800732, 7.606646], [3.799449, 5.702053, 9.501882], [5.700692, 3.800811, 9.501882], [5.700692, 5.702053, 7.604112], [3.814544, 7.588201, 0.005775], [3.798449, 9.502141, 1.905238], [5.700692, 7.603296, 1.908768], [5.700692, 9.500989, 0.005775], [3.799371, 7.603374, 3.804004], [3.799449, 9.49861, 5.705325], [5.700692, 7.60084, 5.705325], [5.700692, 9.49861, 3.804083], [3.799371, 7.603374, 7.606646], [3.798449, 9.502141, 9.505413], [5.700692, 7.603296, 9.501882], [5.700692, 9.49861, 7.606568], [7.590714, 0.002503, 0.005775], [7.602935, 1.901966, 1.905238], [9.515911, 0.002503, 1.890106], [9.515911, 1.886834, 0.005775], [7.586839, 0.002503, 3.819178], [7.601934, 1.905496, 5.705325], [9.499627, 0.002503, 5.705325], [9.500779, 1.901966, 3.803082], [7.586839, 0.002503, 7.591473], [7.602935, 1.901966, 9.505413], [9.515911, 0.002503, 9.520544], [9.500779, 1.901966, 7.607568], [7.586839, 3.815906, 0.005775], [7.601934, 5.702053, 1.908768], [9.500779, 3.79981, 1.905238], [9.499627, 5.702053, 0.005775], [7.602013, 3.800732, 3.804004], [7.599479, 5.702053, 5.705325], [9.497249, 3.800811, 5.705325], [9.497249, 5.702053, 3.804083], [7.602013, 3.800732, 7.606646], [7.601934, 5.702053, 9.501882], [9.500779, 3.79981, 9.505413], [9.497249, 5.702053, 7.606568], [7.586839, 7.588201, 0.005775], [7.602935, 9.502141, 1.905238], [9.500779, 7.604296, 1.905238], [9.515911, 9.517272, 0.005775], [7.602013, 7.603374, 3.804004], [7.601934, 9.49861, 5.705325], [9.497249, 7.603296, 5.705325], [9.500779, 9.502141, 3.803082], [7.602013, 7.603374, 7.606646], [7.602935, 9.502141, 9.505413], [9.500779, 7.604296, 9.505413], [9.500779, 9.502141, 7.607568]]}}, {"cell": "clean Σ5(210) tilt boundary", "k_mesh": [4, 4, 2], "energy_eV": -564531.9694971903, "stress_GPa": [[2.7026, -0.0021, 0.0071], [-0.0021, 3.1722, 0.1587], [0.0071, 0.1587, -0.5658]], "total_site_moment_bohr_magnetons": 0.0, "start_made_by": "relaxation in the learned potential PET-OMat", "start_angstrom": {"symbols": ["Rh", "Rh", "Rh", "Rh", "Rh", "Rh", "Rh", "Rh", "Rh", "Rh", "Rh", "Rh", "Rh", "Rh", "Rh", "Rh", "Rh", "Rh", "Rh", "Rh", "Rh", "Rh", "Rh", "Rh", "Rh", "Rh", "Rh", "Rh", "Rh", "Rh", "Rh", "Rh", "Rh", "Rh", "Rh", "Rh", "Rh", "Rh", "Rh", "Rh", "Rh", "Rh", "Rh", "Rh", "Rh", "Rh", "Rh", "Rh", "Rh", "Rh", "Rh", "Rh", "Rh", "Rh", "Rh", "Rh", "Rh", "Rh", "Rh", "Rh", "Rh", "Rh", "Rh", "Rh", "Rh", "Rh", "Rh", "Rh", "Rh", "Rh", "Rh", "Rh", "Rh", "Rh", "Rh", "Rh", "Rh", "Rh", "Rh", "Rh", "Rh", "Rh", "Rh", "Rh", "Rh", "Rh", "Rh", "Rh"], "cell": [[7.5994, 0.0, 0.0], [0.0, 8.496387, -0.0], [1.89985, 0.849639, 19.427952]], "positions": [[7.596911, 0.836506, 15.005157], [1.896369, 2.531126, 16.192965], [7.596736, 4.255372, 16.850908], [7.596202, 1.684321, 17.705224], [1.896916, 3.423591, 18.623136], [9.496201, 0.852896, 19.439225], [1.896686, 1.680757, 0.827361], [3.796801, 3.420027, 1.745274], [3.796267, 0.848975, 2.59959], [1.897233, 2.573221, 3.257532], [1.896242, 8.516035, 4.44534], [1.897138, 2.530826, 13.818688], [3.796963, 4.25387, 13.189652], [7.596602, 1.695828, 12.287103], [1.897002, 3.428411, 11.379844], [1.896753, 0.853775, 10.612865], [7.596351, 2.552174, 9.725249], [1.896849, 4.250572, 8.837632], [1.896601, 1.675936, 8.070653], [3.7964, 3.408519, 7.163394], [7.59604, 0.850477, 6.260846], [1.896464, 2.573521, 5.631809], [1.897361, 5.0847, 15.005157], [3.796219, 6.77932, 16.192965], [1.897186, 8.503566, 16.850908], [1.896652, 5.932514, 17.705224], [3.796766, 7.671784, 18.623136], [3.796651, 5.10109, 19.439225], [3.796536, 5.928951, 0.827361], [5.696651, 7.668221, 1.745274], [5.696117, 5.097169, 2.59959], [3.797083, 6.821415, 3.257532], [3.796092, 4.267841, 4.44534], [3.796988, 6.77902, 13.818688], [5.696813, 8.502064, 13.189652], [1.897052, 5.944022, 12.287103], [3.796852, 7.676605, 11.379844], [3.796603, 5.101969, 10.612865], [1.896801, 6.800368, 9.725249], [3.796699, 8.498766, 8.837632], [3.796451, 5.92413, 8.070653], [5.69625, 7.656713, 7.163394], [1.89649, 5.098671, 6.260846], [3.796314, 6.821715, 5.631809], [3.797211, 0.836506, 15.005157], [5.696069, 2.531126, 16.192965], [3.797036, 4.255372, 16.850908], [3.796502, 1.684321, 17.705224], [5.696616, 3.423591, 18.623136], [5.696501, 0.852896, 19.439225], [5.696386, 1.680757, 0.827361], [7.596501, 3.420027, 1.745274], [7.595967, 0.848975, 2.59959], [5.696933, 2.573221, 3.257532], [5.695942, 8.516035, 4.44534], [5.696838, 2.530826, 13.818688], [7.596663, 4.25387, 13.189652], [3.796902, 1.695828, 12.287103], [5.696702, 3.428411, 11.379844], [5.696453, 0.853775, 10.612865], [3.796651, 2.552174, 9.725249], [5.696549, 4.250572, 8.837632], [5.696301, 1.675936, 8.070653], [7.5961, 3.408519, 7.163394], [3.79634, 0.850477, 6.260846], [5.696164, 2.573521, 5.631809], [5.697061, 5.0847, 15.005157], [7.595919, 6.77932, 16.192965], [5.696886, 8.503566, 16.850908], [5.696352, 5.932514, 17.705224], [7.596466, 7.671784, 18.623136], [7.596351, 5.10109, 19.439225], [7.596236, 5.928951, 0.827361], [1.896951, 7.668221, 1.745274], [1.896417, 5.097169, 2.59959], [7.596783, 6.821415, 3.257532], [7.595792, 4.267841, 4.44534], [7.596688, 6.77902, 13.818688], [1.897113, 8.502064, 13.189652], [5.696752, 5.944022, 12.287103], [7.596552, 7.676605, 11.379844], [7.596303, 5.101969, 10.612865], [5.696501, 6.800368, 9.725249], [7.596399, 8.498766, 8.837632], [7.596151, 5.92413, 8.070653], [1.89655, 7.656713, 7.163394], [5.69619, 5.098671, 6.260846], [7.596014, 6.821715, 5.631809]]}, "relaxed_by_dft_angstrom": {"symbols": ["Rh", "Rh", "Rh", "Rh", "Rh", "Rh", "Rh", "Rh", "Rh", "Rh", "Rh", "Rh", "Rh", "Rh", "Rh", "Rh", "Rh", "Rh", "Rh", "Rh", "Rh", "Rh", "Rh", "Rh", "Rh", "Rh", "Rh", "Rh", "Rh", "Rh", "Rh", "Rh", "Rh", "Rh", "Rh", "Rh", "Rh", "Rh", "Rh", "Rh", "Rh", "Rh", "Rh", "Rh", "Rh", "Rh", "Rh", "Rh", "Rh", "Rh", "Rh", "Rh", "Rh", "Rh", "Rh", "Rh", "Rh", "Rh", "Rh", "Rh", "Rh", "Rh", "Rh", "Rh", "Rh", "Rh", "Rh", "Rh", "Rh", "Rh", "Rh", "Rh", "Rh", "Rh", "Rh", "Rh", "Rh", "Rh", "Rh", "Rh", "Rh", "Rh", "Rh", "Rh", "Rh", "Rh", "Rh", "Rh"], "cell": [[7.5994, 0.0, 0.0], [0.0, 8.496387, 0.0], [1.89985, 0.849639, 19.427952]], "positions": [[7.595962, 0.841296, 15.005958], [1.896758, 2.525566, 16.189626], [7.596158, 4.248913, 16.848943], [7.596286, 1.689015, 17.716174], [1.896842, 3.413995, 18.619415], [9.496201, 0.852897, 19.439225], [1.896761, 1.690352, 0.831082], [3.796716, 3.415333, 1.734323], [3.796845, 0.855435, 2.601555], [1.896845, 2.578782, 3.260871], [1.89719, 8.511245, 4.444539], [1.896626, 2.529513, 13.820144], [3.796508, 4.249525, 13.188499], [7.596105, 1.703137, 12.272318], [1.896562, 3.425291, 11.381947], [1.896592, 0.853884, 10.609467], [7.596351, 2.552174, 9.725249], [1.89701, 4.250464, 8.84103], [1.89704, 1.679057, 8.068551], [3.796898, 3.40121, 7.178179], [7.596494, 0.854823, 6.261998], [1.896976, 2.574835, 5.630353], [1.896412, 5.08949, 15.005958], [3.796608, 6.773759, 16.189626], [1.896608, 8.497106, 16.848943], [1.896736, 5.937208, 17.716174], [3.796692, 7.662189, 18.619415], [3.796651, 5.10109, 19.439225], [3.796611, 5.938546, 0.831082], [5.696566, 7.663527, 1.734323], [5.696695, 5.103628, 2.601555], [3.796695, 6.826975, 3.260871], [3.79704, 4.263051, 4.444539], [3.796476, 6.777706, 13.820144], [5.696358, 8.497718, 13.188499], [1.896555, 5.951331, 12.272318], [3.796412, 7.673484, 11.381947], [3.796442, 5.102077, 10.609467], [1.896801, 6.800367, 9.725249], [3.79686, 8.498657, 8.84103], [3.79689, 5.92725, 8.068551], [5.696748, 7.649404, 7.178179], [1.896944, 5.103017, 6.261998], [3.796826, 6.823028, 5.630353], [3.796262, 0.841296, 15.005958], [5.696458, 2.525566, 16.189626], [3.796458, 4.248913, 16.848943], [3.796586, 1.689015, 17.716174], [5.696542, 3.413995, 18.619415], [5.696501, 0.852897, 19.439225], [5.696461, 1.690352, 0.831082], [7.596416, 3.415333, 1.734323], [7.596545, 0.855435, 2.601555], [5.696545, 2.578782, 3.260871], [5.69689, 8.511245, 4.444539], [5.696326, 2.529513, 13.820144], [7.596208, 4.249525, 13.188499], [3.796405, 1.703137, 12.272318], [5.696262, 3.425291, 11.381947], [5.696292, 0.853884, 10.609467], [3.796651, 2.552174, 9.725249], [5.69671, 4.250464, 8.84103], [5.69674, 1.679057, 8.068551], [7.596598, 3.40121, 7.178179], [3.796794, 0.854823, 6.261998], [5.696676, 2.574835, 5.630353], [5.696112, 5.08949, 15.005958], [7.596308, 6.773759, 16.189626], [5.696308, 8.497106, 16.848943], [5.696436, 5.937208, 17.716174], [7.596392, 7.662189, 18.619415], [7.596351, 5.10109, 19.439225], [7.596311, 5.938546, 0.831082], [1.896866, 7.663527, 1.734323], [1.896995, 5.103628, 2.601555], [7.596395, 6.826975, 3.260871], [7.59674, 4.263051, 4.444539], [7.596176, 6.777706, 13.820144], [1.896658, 8.497718, 13.188499], [5.696255, 5.951331, 12.272318], [7.596112, 7.673484, 11.381947], [7.596142, 5.102077, 10.609467], [5.696501, 6.800367, 9.725249], [7.59656, 8.498657, 8.84103], [7.59659, 5.92725, 8.068551], [1.897048, 7.649404, 7.178179], [5.696644, 5.103017, 6.261998], [7.596526, 6.823028, 5.630353]]}}, {"cell": "Σ5(210) tilt boundary with one Re", "site": "in place of one Rh, 0.0 Å from site 1, with like sites only 2.37 Å apart, 10 neighbours at 2.35–2.85 Å and the next at 3.63", "energy_from_the_grain_eV": -0.135, "k_mesh": [4, 4, 2], "energy_eV": -568998.2539360216, "stress_GPa": [[2.4461, -0.0023, 0.0028], [-0.0023, 2.946, 0.2467], [0.0028, 0.2467, -0.5945]], "total_site_moment_bohr_magnetons": 0.0, "start_made_by": "relaxation in the learned potential PET-OMat", "start_angstrom": {"symbols": ["Rh", "Rh", "Rh", "Rh", "Rh", "Rh", "Rh", "Rh", "Rh", "Rh", "Rh", "Rh", "Rh", "Rh", "Rh", "Rh", "Rh", "Rh", "Rh", "Rh", "Rh", "Rh", "Rh", "Rh", "Rh", "Rh", "Rh", "Rh", "Rh", "Rh", "Rh", "Rh", "Rh", "Rh", "Rh", "Rh", "Rh", "Rh", "Rh", "Rh", "Rh", "Rh", "Rh", "Rh", "Rh", "Rh", "Rh", "Rh", "Rh", "Rh", "Rh", "Rh", "Rh", "Rh", "Rh", "Rh", "Rh", "Rh", "Rh", "Rh", "Rh", "Rh", "Rh", "Rh", "Rh", "Rh", "Rh", "Rh", "Rh", "Rh", "Rh", "Rh", "Rh", "Rh", "Rh", "Re", "Rh", "Rh", "Rh", "Rh", "Rh", "Rh", "Rh", "Rh", "Rh", "Rh", "Rh", "Rh"], "cell": [[7.5994, 0.0, 0.0], [0.0, 8.496387, 0.0], [1.89985, 0.849639, 19.427952]], "positions": [[7.598535, 0.846784, 15.005524], [1.898172, 2.543582, 16.197361], [7.594299, 4.271319, 16.850788], [7.59874, 1.70896, 17.723155], [1.898351, 3.441682, 18.627051], [9.497579, 0.883614, 19.437376], [1.897366, 1.711221, 0.837902], [3.79823, 3.40725, 1.723954], [3.798187, 0.87638, 2.590733], [1.895099, 2.604967, 3.262563], [1.895089, 8.512353, 4.422459], [1.895028, 2.514895, 13.824508], [3.795443, 4.237198, 13.196449], [7.595649, 1.689523, 12.276386], [1.89559, 3.410188, 11.388254], [1.895973, 0.838451, 10.614871], [7.595017, 2.536121, 9.728543], [1.896463, 4.235378, 8.846566], [1.894201, 1.663926, 8.072082], [3.796215, 3.386795, 7.185628], [7.595398, 0.849512, 6.276385], [1.900664, 2.561733, 5.63416], [1.895057, 5.089619, 15.00928], [3.801401, 6.800946, 16.191643], [1.898065, 8.513884, 16.861978], [1.898158, 5.950031, 17.700012], [3.800922, 7.681746, 18.628168], [3.799884, 5.127492, 19.441835], [3.797732, 5.960316, 0.847252], [5.71614, 7.671832, 1.774042], [5.722662, 5.143282, 2.645046], [3.79758, 6.84806, 3.278956], [3.796866, 4.257446, 4.441391], [3.795314, 6.759715, 13.824334], [5.695512, 8.486067, 13.195674], [1.896516, 5.937599, 12.278598], [3.795032, 7.659219, 11.392415], [3.795082, 5.086639, 10.616436], [1.895647, 6.785693, 9.732055], [3.795751, 8.48621, 8.856353], [3.795648, 5.912912, 8.077385], [5.688342, 7.635005, 7.192468], [1.898556, 5.09422, 6.273155], [3.795865, 6.806182, 5.640483], [3.792582, 0.846873, 15.00658], [5.697933, 2.547723, 16.189655], [3.801133, 4.27142, 16.850576], [3.797184, 1.709128, 17.723125], [5.69783, 3.440321, 18.619684], [5.698054, 0.888576, 19.406367], [5.698541, 1.711463, 0.83794], [7.598007, 3.44859, 1.728778], [7.597289, 0.858341, 2.63048], [5.700672, 2.604934, 3.262708], [5.697919, 8.51225, 4.421263], [5.69529, 2.513403, 13.821603], [7.595143, 4.238685, 13.187331], [3.795103, 1.690344, 12.27691], [5.6945, 3.410782, 11.38793], [5.694415, 0.83865, 10.61533], [3.79512, 2.538717, 9.73128], [5.694967, 4.235412, 8.84644], [5.697078, 1.664021, 8.072242], [7.595896, 3.392564, 7.178571], [3.795945, 0.844751, 6.284231], [5.690733, 2.56176, 5.634367], [5.696194, 5.092777, 15.006664], [7.594629, 6.800451, 16.190955], [5.69784, 8.517873, 16.847617], [5.698129, 5.964157, 17.728769], [7.594474, 7.681375, 18.62766], [7.596083, 5.127376, 19.441768], [7.597606, 5.967675, 0.852918], [1.880279, 7.672171, 1.774684], [1.873752, 5.14329, 2.644926], [7.597156, 6.854337, 3.259776], [7.596671, 4.276157, 4.430801], [7.594683, 6.760643, 13.823253], [1.895396, 8.486407, 13.194824], [5.694532, 5.93852, 12.277332], [7.594786, 7.659687, 11.388957], [7.59502, 5.087073, 10.616063], [5.694808, 6.785733, 9.731696], [7.595254, 8.481882, 8.845006], [7.595427, 5.907117, 8.086543], [1.903796, 7.634948, 7.192436], [5.693482, 5.094314, 6.27285], [7.595068, 6.818825, 5.616485]]}, "relaxed_by_dft_angstrom": {"symbols": ["Rh", "Rh", "Rh", "Rh", "Rh", "Rh", "Rh", "Rh", "Rh", "Rh", "Rh", "Rh", "Rh", "Rh", "Rh", "Rh", "Rh", "Rh", "Rh", "Rh", "Rh", "Rh", "Rh", "Rh", "Rh", "Rh", "Rh", "Rh", "Rh", "Rh", "Rh", "Rh", "Rh", "Rh", "Rh", "Rh", "Rh", "Rh", "Rh", "Rh", "Rh", "Rh", "Rh", "Rh", "Rh", "Rh", "Rh", "Rh", "Rh", "Rh", "Rh", "Rh", "Rh", "Rh", "Rh", "Rh", "Rh", "Rh", "Rh", "Rh", "Rh", "Rh", "Rh", "Rh", "Rh", "Rh", "Rh", "Rh", "Rh", "Rh", "Rh", "Rh", "Rh", "Rh", "Rh", "Re", "Rh", "Rh", "Rh", "Rh", "Rh", "Rh", "Rh", "Rh", "Rh", "Rh", "Rh", "Rh"], "cell": [[7.5994, 0.0, 0.0], [0.0, 8.496387, 0.0], [1.89985, 0.849639, 19.427952]], "positions": [[7.600751, 0.846818, 15.003092], [1.89748, 2.548848, 16.197367], [7.592973, 4.274129, 16.85348], [7.601363, 1.710875, 17.722497], [1.897584, 3.448482, 18.626374], [9.496869, 0.885057, 19.440868], [1.895088, 1.714972, 0.837151], [3.797309, 3.418379, 1.734402], [3.797372, 0.876361, 2.587084], [1.896345, 2.612881, 3.261157], [1.894602, 8.51061, 4.420481], [1.895776, 2.512067, 13.824177], [3.79612, 4.234536, 13.19652], [7.595021, 1.685834, 12.278807], [1.896152, 3.406158, 11.388022], [1.896493, 0.834093, 10.615561], [7.595744, 2.53261, 9.727247], [1.896442, 4.229886, 8.844915], [1.895432, 1.657573, 8.075405], [3.796191, 3.382374, 7.18602], [7.595903, 0.843602, 6.281022], [1.903123, 2.552684, 5.634502], [1.895581, 5.089544, 15.008803], [3.801177, 6.804298, 16.192404], [1.896981, 8.515475, 16.860183], [1.897505, 5.955835, 17.699772], [3.799877, 7.685631, 18.630026], [3.798592, 5.130649, 19.444956], [3.797149, 5.966115, 0.849722], [5.716458, 7.680833, 1.776609], [5.727403, 5.149854, 2.647666], [3.797684, 6.858073, 3.279634], [3.79697, 4.267044, 4.439158], [3.79586, 6.757557, 13.825174], [5.69553, 8.484318, 13.19665], [1.896457, 5.934453, 12.281168], [3.795806, 7.655323, 11.392172], [3.795518, 5.083426, 10.618462], [1.896473, 6.782937, 9.730228], [3.796237, 8.4791, 8.853844], [3.796103, 5.905743, 8.080431], [5.689017, 7.632767, 7.181875], [1.896709, 5.088274, 6.269276], [3.796156, 6.790435, 5.640651], [3.791549, 0.847769, 15.006291], [5.697322, 2.55078, 16.192088], [3.800876, 4.274587, 16.852897], [3.792578, 1.710922, 17.722434], [5.696981, 3.446356, 18.622632], [5.697045, 0.892277, 19.404609], [5.699316, 1.715213, 0.837026], [7.597015, 3.457742, 1.730498], [7.596878, 0.864333, 2.645044], [5.698415, 2.612812, 3.261186], [5.699491, 8.510562, 4.41999], [5.695508, 2.511068, 13.823893], [7.595743, 4.236674, 13.189667], [3.79646, 1.686716, 12.279633], [5.695563, 3.40742, 11.387751], [5.695228, 0.834387, 10.615785], [3.796026, 2.535059, 9.732469], [5.696019, 4.229849, 8.845162], [5.697016, 1.657561, 8.075267], [7.595959, 3.39098, 7.173216], [3.796445, 0.839184, 6.279128], [5.689155, 2.552944, 5.634393], [5.696714, 5.091877, 15.00238], [7.593276, 6.802647, 16.192138], [5.697409, 8.520274, 16.847974], [5.696885, 5.966856, 17.729957], [7.594223, 7.685581, 18.629467], [7.595572, 5.130633, 19.444811], [7.596829, 5.968973, 0.857039], [1.878184, 7.680922, 1.777516], [1.867271, 5.149974, 2.648016], [7.596782, 6.874239, 3.246459], [7.596725, 4.286954, 4.430574], [7.59518, 6.759641, 13.823988], [1.896459, 8.483959, 13.194545], [5.695236, 5.935377, 12.280073], [7.595615, 7.655948, 11.387989], [7.595895, 5.082959, 10.617896], [5.695626, 6.782722, 9.729526], [7.595766, 8.474441, 8.843075], [7.596064, 5.900084, 8.08816], [1.903501, 7.632912, 7.181734], [5.696053, 5.088606, 6.268621], [7.596192, 6.810156, 5.599021]]}}, {"cell": "Σ5(210) tilt boundary with one Re", "site": "in place of one Rh, 0.0 Å from site 1, with like sites only 2.37 Å apart, 10 neighbours at 2.35–2.84 Å and the next at 3.61", "energy_from_the_grain_eV": -0.087, "k_mesh": [4, 4, 2], "energy_eV": -568998.205882409, "stress_GPa": [[2.4401, -0.0019, 0.0057], [-0.0019, 3.0017, 0.0564], [0.0057, 0.0564, -0.616]], "total_site_moment_bohr_magnetons": 0.0, "start_made_by": "relaxation in the learned potential PET-OMat", "start_angstrom": {"symbols": ["Rh", "Rh", "Rh", "Rh", "Rh", "Rh", "Rh", "Rh", "Rh", "Rh", "Rh", "Rh", "Rh", "Rh", "Rh", "Rh", "Rh", "Rh", "Rh", "Rh", "Rh", "Rh", "Rh", "Rh", "Rh", "Rh", "Rh", "Rh", "Rh", "Rh", "Rh", "Rh", "Rh", "Rh", "Rh", "Rh", "Rh", "Rh", "Rh", "Rh", "Rh", "Rh", "Rh", "Rh", "Rh", "Rh", "Rh", "Rh", "Rh", "Rh", "Rh", "Rh", "Rh", "Rh", "Rh", "Re", "Rh", "Rh", "Rh", "Rh", "Rh", "Rh", "Rh", "Rh", "Rh", "Rh", "Rh", "Rh", "Rh", "Rh", "Rh", "Rh", "Rh", "Rh", "Rh", "Rh", "Rh", "Rh", "Rh", "Rh", "Rh", "Rh", "Rh", "Rh", "Rh", "Rh", "Rh", "Rh"], "cell": [[7.5994, 0.0, 0.0], [0.0, 8.496387, 0.0], [1.89985, 0.849639, 19.427952]], "positions": [[7.597717, 0.852828, 14.982683], [1.898749, 2.544139, 16.199442], [7.600757, 4.261015, 16.860205], [7.606133, 1.705712, 17.731522], [1.898631, 3.429835, 18.62813], [9.498265, 0.867659, 19.454175], [1.898563, 1.70673, 0.838034], [3.799034, 3.433805, 1.742723], [3.798836, 0.87102, 2.60771], [1.898498, 2.597587, 3.263018], [1.897336, 8.515669, 4.448083], [1.894511, 2.518528, 13.835557], [3.819449, 4.220218, 13.229539], [7.573402, 1.703814, 12.311302], [1.894702, 3.414433, 11.396424], [1.89491, 0.829551, 10.581322], [7.597776, 2.545637, 9.730726], [1.895623, 4.23796, 8.851027], [1.895399, 1.672772, 8.070046], [3.794523, 3.394048, 7.180097], [7.594822, 0.84933, 6.266381], [1.895047, 2.566534, 5.630465], [1.895861, 5.10017, 15.00298], [3.793564, 6.788849, 16.193142], [1.898381, 8.509895, 16.870768], [1.898758, 5.954163, 17.724663], [3.799686, 7.678698, 18.623321], [3.798283, 5.117703, 19.443807], [3.79846, 5.957202, 0.834261], [5.698778, 7.679994, 1.740893], [5.699718, 5.120412, 2.607839], [3.798601, 6.843743, 3.264061], [3.797019, 4.267222, 4.441064], [3.797083, 6.763271, 13.821731], [5.6945, 8.509996, 13.220421], [1.895268, 5.972993, 12.258537], [3.795366, 7.664039, 11.388941], [3.791621, 5.087941, 10.612608], [1.895064, 6.789972, 9.725418], [3.796756, 8.49205, 8.847799], [3.792653, 5.918087, 8.07137], [5.695591, 7.645564, 7.188795], [1.896369, 5.097159, 6.267388], [3.795337, 6.81525, 5.633736], [3.793476, 0.854198, 14.981515], [5.698637, 2.528231, 16.176973], [3.795408, 4.261075, 16.8598], [3.790772, 1.705636, 17.731177], [5.698123, 3.436603, 18.637254], [5.698368, 0.871529, 19.442157], [5.698254, 1.706777, 0.838524], [7.59789, 3.431849, 1.740734], [7.59814, 0.871774, 2.612966], [5.698487, 2.59729, 3.2652], [5.695686, 8.51545, 4.44998], [5.694867, 2.522865, 13.821331], [7.570564, 4.220722, 13.228816], [3.816661, 1.704182, 12.310852], [5.694493, 3.408355, 11.403485], [5.694603, 0.835333, 10.608533], [3.791558, 2.545713, 9.730507], [5.695125, 4.247645, 8.829589], [5.695242, 1.675512, 8.078196], [7.596842, 3.39457, 7.180397], [3.795857, 0.84973, 6.266253], [5.695537, 2.56476, 5.634491], [5.695396, 5.087994, 14.997457], [7.602998, 6.788707, 16.19318], [5.698122, 8.506907, 16.862283], [5.698267, 5.948902, 17.716943], [7.597013, 7.678821, 18.623342], [7.59865, 5.117698, 19.443817], [7.598025, 5.954149, 0.837877], [1.898475, 7.680023, 1.740949], [1.897529, 5.120569, 2.607564], [7.598168, 6.844827, 3.264926], [7.59573, 4.268016, 4.449489], [7.591974, 6.763356, 13.821753], [1.89545, 8.488122, 13.178308], [5.695126, 5.932459, 12.265346], [7.593451, 7.664427, 11.388866], [7.597759, 5.087853, 10.612954], [5.694832, 6.785204, 9.731347], [7.593558, 8.491939, 8.84776], [7.597705, 5.918102, 8.071711], [1.895904, 7.644074, 7.180297], [5.694441, 5.097844, 6.265732], [7.594822, 6.814449, 5.634225]]}, "relaxed_by_dft_angstrom": {"symbols": ["Rh", "Rh", "Rh", "Rh", "Rh", "Rh", "Rh", "Rh", "Rh", "Rh", "Rh", "Rh", "Rh", "Rh", "Rh", "Rh", "Rh", "Rh", "Rh", "Rh", "Rh", "Rh", "Rh", "Rh", "Rh", "Rh", "Rh", "Rh", "Rh", "Rh", "Rh", "Rh", "Rh", "Rh", "Rh", "Rh", "Rh", "Rh", "Rh", "Rh", "Rh", "Rh", "Rh", "Rh", "Rh", "Rh", "Rh", "Rh", "Rh", "Rh", "Rh", "Rh", "Rh", "Rh", "Rh", "Re", "Rh", "Rh", "Rh", "Rh", "Rh", "Rh", "Rh", "Rh", "Rh", "Rh", "Rh", "Rh", "Rh", "Rh", "Rh", "Rh", "Rh", "Rh", "Rh", "Rh", "Rh", "Rh", "Rh", "Rh", "Rh", "Rh", "Rh", "Rh", "Rh", "Rh", "Rh", "Rh"], "cell": [[7.5994, 0.0, 0.0], [0.0, 8.496387, 0.0], [1.89985, 0.849639, 19.427952]], "positions": [[7.599673, 0.853567, 14.98228], [1.897942, 2.557794, 16.201691], [7.597806, 4.265982, 16.856644], [7.602752, 1.709377, 17.722639], [1.897715, 3.436942, 18.629903], [9.497185, 0.873386, 19.451279], [1.897194, 1.709752, 0.836758], [3.798234, 3.438631, 1.744142], [3.797912, 0.872676, 2.606187], [1.898016, 2.599515, 3.26296], [1.898627, 8.519455, 4.444861], [1.895714, 2.510845, 13.837207], [3.8254, 4.215032, 13.231074], [7.573335, 1.696134, 12.318633], [1.895798, 3.40808, 11.399849], [1.895742, 0.826043, 10.583477], [7.599043, 2.543293, 9.733549], [1.89643, 4.23703, 8.853244], [1.895873, 1.667088, 8.072365], [3.793501, 3.393788, 7.179374], [7.595937, 0.848596, 6.264789], [1.895309, 2.564828, 5.631298], [1.896263, 5.090833, 14.999741], [3.790957, 6.79594, 16.193798], [1.897537, 8.514392, 16.865763], [1.897611, 5.959311, 17.726397], [3.79884, 7.684832, 18.624785], [3.798584, 5.12163, 19.442773], [3.797212, 5.960138, 0.832607], [5.698122, 7.685254, 1.741092], [5.699006, 5.122759, 2.607878], [3.798667, 6.846362, 3.26448], [3.796401, 4.27046, 4.439988], [3.7946, 6.757399, 13.821065], [5.695738, 8.503274, 13.233995], [1.895753, 5.963736, 12.268983], [3.799327, 7.660516, 11.388316], [3.792677, 5.084243, 10.616916], [1.895875, 6.786664, 9.72609], [3.800379, 8.487953, 8.846905], [3.795361, 5.914356, 8.074033], [5.695971, 7.647094, 7.18422], [1.896831, 5.095173, 6.267077], [3.793067, 6.814458, 5.63384], [3.792268, 0.853643, 14.98172], [5.697274, 2.536144, 16.158921], [3.796533, 4.265889, 16.85665], [3.791776, 1.709205, 17.722502], [5.697426, 3.442213, 18.636988], [5.697206, 0.877276, 19.440673], [5.697845, 1.709761, 0.836446], [7.596745, 3.436161, 1.741662], [7.597049, 0.8754, 2.61331], [5.697543, 2.599272, 3.265226], [5.695349, 8.51961, 4.44913], [5.695352, 2.502908, 13.809436], [7.56594, 4.214818, 13.230816], [3.817733, 1.6964, 12.317927], [5.695442, 3.409745, 11.408333], [5.695619, 0.835709, 10.61163], [3.792312, 2.543022, 9.733434], [5.695495, 4.241913, 8.828402], [5.696189, 1.673823, 8.078418], [7.598256, 3.394431, 7.179872], [3.795997, 0.849475, 6.265854], [5.696245, 2.566145, 5.634373], [5.696357, 5.078672, 14.999605], [7.604272, 6.796037, 16.194213], [5.697194, 8.511283, 16.865651], [5.697313, 5.949898, 17.711316], [7.595945, 7.685082, 18.625136], [7.596252, 5.121976, 19.443416], [7.597452, 5.956774, 0.83831], [1.897093, 7.684852, 1.740705], [1.896226, 5.122303, 2.607005], [7.596387, 6.848973, 3.265286], [7.597393, 4.269586, 4.449131], [7.595803, 6.757142, 13.82121], [1.895824, 8.488292, 13.172935], [5.695414, 5.925588, 12.270746], [7.591781, 7.660597, 11.388657], [7.59814, 5.084219, 10.616722], [5.695744, 6.781381, 9.730904], [7.591181, 8.487968, 8.847172], [7.596344, 5.914667, 8.074856], [1.896045, 7.644638, 7.180282], [5.695283, 5.097713, 6.263273], [7.598428, 6.812227, 5.633811]]}}, {"cell": "Σ5(210) tilt boundary with one Re", "site": "in place of one Rh, 0.1 Å from site 4, 12 neighbours at 2.56–2.79 Å and the next at 3.72", "energy_from_the_grain_eV": -0.064, "k_mesh": [4, 4, 2], "energy_eV": -568998.1830228759, "stress_GPa": [[2.5867, -0.0033, 0.0031], [-0.0033, 2.8411, 0.068], [0.0031, 0.068, -0.6125]], "total_site_moment_bohr_magnetons": 0.0, "start_made_by": "relaxation in the learned potential PET-OMat", "start_angstrom": {"symbols": ["Rh", "Rh", "Rh", "Rh", "Rh", "Rh", "Rh", "Rh", "Rh", "Rh", "Rh", "Rh", "Rh", "Rh", "Rh", "Rh", "Rh", "Rh", "Rh", "Rh", "Rh", "Rh", "Rh", "Rh", "Rh", "Rh", "Rh", "Rh", "Rh", "Rh", "Rh", "Rh", "Rh", "Rh", "Rh", "Re", "Rh", "Rh", "Rh", "Rh", "Rh", "Rh", "Rh", "Rh", "Rh", "Rh", "Rh", "Rh", "Rh", "Rh", "Rh", "Rh", "Rh", "Rh", "Rh", "Rh", "Rh", "Rh", "Rh", "Rh", "Rh", "Rh", "Rh", "Rh", "Rh", "Rh", "Rh", "Rh", "Rh", "Rh", "Rh", "Rh", "Rh", "Rh", "Rh", "Rh", "Rh", "Rh", "Rh", "Rh", "Rh", "Rh", "Rh", "Rh", "Rh", "Rh", "Rh", "Rh"], "cell": [[7.5994, 0.0, 0.0], [0.0, 8.496387, 0.0], [1.89985, 0.849639, 19.427952]], "positions": [[7.595232, 0.837377, 15.002407], [1.898492, 2.545905, 16.195095], [7.60259, 4.273977, 16.851204], [7.5953, 1.715215, 17.721925], [1.898385, 3.440202, 18.624191], [9.497983, 0.879958, 19.444524], [1.898548, 1.716738, 0.83763], [3.798185, 3.441255, 1.744096], [3.798407, 0.879863, 2.609039], [1.897861, 2.605088, 3.265667], [1.896599, 8.518886, 4.448515], [1.895611, 2.530566, 13.833227], [3.781218, 4.24895, 13.175479], [7.605145, 1.685411, 12.277079], [1.894982, 3.437958, 11.400416], [1.894966, 0.827133, 10.603363], [7.597394, 2.534608, 9.733628], [1.895534, 4.227682, 8.844912], [1.895683, 1.658882, 8.075955], [3.796716, 3.387008, 7.185124], [7.592939, 0.840804, 6.269191], [1.895438, 2.560858, 5.637265], [1.896207, 5.114405, 14.983284], [3.797778, 6.804674, 16.205167], [1.898182, 8.520969, 16.855967], [1.898417, 5.965908, 17.72915], [3.799185, 7.690264, 18.631899], [3.798405, 5.1272, 19.443863], [3.798065, 5.963047, 0.839254], [5.698263, 7.689352, 1.742621], [5.698594, 5.1275, 2.608959], [3.798369, 6.854315, 3.264705], [3.794679, 4.267815, 4.446297], [3.806743, 6.758454, 13.82745], [5.695074, 8.484002, 13.162762], [1.894721, 5.933143, 12.316586], [3.772667, 7.640482, 11.396999], [3.789883, 5.09096, 10.624002], [1.895103, 6.766385, 9.755673], [3.793216, 8.478038, 8.849616], [3.79439, 5.912224, 8.075687], [5.69585, 7.630224, 7.189733], [1.895799, 5.092711, 6.274354], [3.79957, 6.804135, 5.63322], [3.795879, 0.837119, 15.002893], [5.698027, 2.567594, 16.189596], [3.793047, 4.273897, 16.850853], [3.801026, 1.715189, 17.722194], [5.698179, 3.439238, 18.628527], [5.698145, 0.87999, 19.445255], [5.697807, 1.716355, 0.837718], [7.598384, 3.439801, 1.740544], [7.598174, 0.880229, 2.608106], [5.698694, 2.605815, 3.264033], [5.696379, 8.516777, 4.446965], [5.69492, 2.469399, 13.825607], [7.609364, 4.249073, 13.175268], [3.785414, 1.685751, 12.276837], [5.69454, 3.406482, 11.398052], [5.69489, 0.854874, 10.605924], [3.792349, 2.534905, 9.733599], [5.695298, 4.22397, 8.832605], [5.695428, 1.657954, 8.072206], [7.594905, 3.387237, 7.185126], [3.798083, 0.841031, 6.269119], [5.69538, 2.55794, 5.632312], [5.695382, 5.087717, 15.003173], [7.598614, 6.804883, 16.205207], [5.697852, 8.524225, 16.855636], [5.698196, 5.959557, 17.723402], [7.596855, 7.69037, 18.631694], [7.598101, 5.127105, 19.444074], [7.597919, 5.964414, 0.841109], [1.898538, 7.690113, 1.743753], [1.898343, 5.127259, 2.609006], [7.597907, 6.855362, 3.264648], [7.598163, 4.267479, 4.447142], [7.582675, 6.758276, 13.827855], [1.8949, 8.468758, 13.188181], [5.695358, 5.931536, 12.278538], [7.617043, 7.639928, 11.397363], [7.600053, 5.090687, 10.623977], [5.694777, 6.783929, 9.735389], [7.597421, 8.477869, 8.849623], [7.596167, 5.912309, 8.075886], [1.896097, 7.641703, 7.162994], [5.695343, 5.089091, 6.264664], [7.591008, 6.803733, 5.633177]]}, "relaxed_by_dft_angstrom": {"symbols": ["Rh", "Rh", "Rh", "Rh", "Rh", "Rh", "Rh", "Rh", "Rh", "Rh", "Rh", "Rh", "Rh", "Rh", "Rh", "Rh", "Rh", "Rh", "Rh", "Rh", "Rh", "Rh", "Rh", "Rh", "Rh", "Rh", "Rh", "Rh", "Rh", "Rh", "Rh", "Rh", "Rh", "Rh", "Rh", "Re", "Rh", "Rh", "Rh", "Rh", "Rh", "Rh", "Rh", "Rh", "Rh", "Rh", "Rh", "Rh", "Rh", "Rh", "Rh", "Rh", "Rh", "Rh", "Rh", "Rh", "Rh", "Rh", "Rh", "Rh", "Rh", "Rh", "Rh", "Rh", "Rh", "Rh", "Rh", "Rh", "Rh", "Rh", "Rh", "Rh", "Rh", "Rh", "Rh", "Rh", "Rh", "Rh", "Rh", "Rh", "Rh", "Rh", "Rh", "Rh", "Rh", "Rh", "Rh", "Rh"], "cell": [[7.5994, 0.0, 0.0], [0.0, 8.496387, 0.0], [1.89985, 0.849639, 19.427952]], "positions": [[7.598056, 0.836704, 15.001315], [1.897736, 2.555881, 16.192493], [7.599518, 4.275788, 16.853601], [7.596643, 1.715681, 17.718207], [1.897539, 3.445458, 18.624991], [9.497287, 0.882157, 19.444804], [1.897632, 1.718933, 0.835533], [3.79768, 3.443574, 1.743854], [3.79694, 0.880984, 2.608833], [1.897272, 2.605175, 3.264739], [1.896795, 8.521011, 4.451966], [1.895482, 2.525759, 13.831086], [3.782615, 4.250964, 13.178259], [7.605938, 1.682112, 12.280392], [1.895611, 3.432557, 11.402063], [1.895734, 0.82571, 10.603496], [7.599391, 2.534043, 9.732664], [1.896133, 4.227891, 8.848495], [1.8962, 1.655192, 8.076608], [3.796075, 3.387183, 7.183181], [7.592509, 0.837966, 6.267284], [1.89617, 2.559751, 5.636615], [1.896362, 5.112509, 14.991951], [3.798473, 6.805656, 16.206464], [1.897579, 8.523265, 16.856864], [1.897403, 5.96405, 17.723192], [3.79892, 7.695049, 18.631266], [3.79753, 5.129693, 19.444222], [3.797062, 5.964721, 0.83933], [5.697073, 7.692525, 1.743958], [5.697308, 5.12862, 2.609041], [3.797833, 6.856422, 3.265079], [3.793106, 4.270568, 4.446144], [3.800243, 6.759426, 13.825649], [5.695488, 8.482445, 13.16372], [1.895879, 5.926731, 12.327939], [3.776239, 7.637649, 11.392976], [3.786858, 5.089409, 10.629417], [1.895978, 6.760717, 9.761031], [3.791681, 8.474729, 8.847428], [3.796617, 5.908658, 8.078485], [5.696102, 7.632419, 7.187072], [1.896538, 5.08944, 6.272487], [3.799974, 6.802454, 5.633612], [3.79437, 0.836408, 15.001479], [5.697685, 2.567313, 16.189743], [3.794835, 4.276002, 16.853757], [3.797917, 1.715897, 17.718027], [5.697578, 3.442938, 18.626863], [5.697211, 0.882085, 19.442803], [5.697261, 1.71829, 0.836319], [7.597129, 3.443758, 1.742988], [7.59782, 0.880597, 2.607142], [5.697941, 2.607914, 3.264709], [5.697247, 8.518452, 4.441728], [5.695343, 2.469974, 13.825263], [7.608728, 4.251201, 13.178486], [3.784884, 1.681948, 12.280451], [5.695598, 3.401225, 11.396619], [5.695372, 0.85329, 10.610666], [3.791947, 2.533809, 9.732958], [5.695868, 4.219106, 8.830192], [5.695781, 1.656398, 8.075282], [7.595819, 3.387407, 7.183009], [3.799496, 0.83831, 6.267214], [5.695863, 2.55642, 5.631828], [5.69604, 5.092724, 14.996887], [7.596853, 6.805384, 16.206442], [5.697127, 8.525892, 16.85618], [5.697491, 5.961012, 17.721993], [7.595854, 7.695317, 18.631406], [7.597171, 5.12941, 19.44516], [7.597438, 5.966053, 0.837898], [1.898015, 7.692958, 1.744367], [1.897855, 5.128057, 2.608849], [7.597314, 6.856844, 3.26413], [7.600795, 4.270876, 4.446388], [7.590141, 6.759876, 13.825689], [1.896085, 8.464681, 13.1841], [5.695504, 5.927535, 12.280198], [7.61492, 7.637686, 11.393135], [7.604067, 5.08946, 10.629171], [5.695592, 6.786096, 9.734698], [7.599952, 8.474693, 8.847648], [7.595248, 5.908848, 8.07843], [1.895957, 7.638476, 7.163006], [5.695635, 5.087663, 6.262739], [7.591445, 6.801544, 5.633169]]}}, {"cell": "clean Σ9(221) tilt boundary", "k_mesh": [4, 4, 2], "energy_eV": -615856.3910071611, "stress_GPa": [[0.2942, -0.0, -0.0], [-0.0, -0.4854, -0.0], [-0.0, -0.0, -0.7075]], "total_site_moment_bohr_magnetons": 0.0, "start_made_by": "relaxation in the learned potential PET-OMat", "start_angstrom": {"symbols": ["Rh", "Rh", "Rh", "Rh", "Rh", "Rh", "Rh", "Rh", "Rh", "Rh", "Rh", "Rh", "Rh", "Rh", "Rh", "Rh", "Rh", "Rh", "Rh", "Rh", "Rh", "Rh", "Rh", "Rh", "Rh", "Rh", "Rh", "Rh", "Rh", "Rh", "Rh", "Rh", "Rh", "Rh", "Rh", "Rh", "Rh", "Rh", "Rh", "Rh", "Rh", "Rh", "Rh", "Rh", "Rh", "Rh", "Rh", "Rh", "Rh", "Rh", "Rh", "Rh", "Rh", "Rh", "Rh", "Rh", "Rh", "Rh", "Rh", "Rh", "Rh", "Rh", "Rh", "Rh", "Rh", "Rh", "Rh", "Rh", "Rh", "Rh", "Rh", "Rh", "Rh", "Rh", "Rh", "Rh", "Rh", "Rh", "Rh", "Rh", "Rh", "Rh", "Rh", "Rh", "Rh", "Rh", "Rh", "Rh", "Rh", "Rh", "Rh", "Rh", "Rh", "Rh", "Rh", "Rh"], "cell": [[8.060381, -0.0, -0.0], [-0.0, 8.060381, -0.0], [0.0, 0.0, 20.782022]], "positions": [[3.3586, 7.579174, 16.051456], [4.701997, 1.852554, 16.621307], [3.3586, 4.03587, 17.299337], [4.701997, 6.291034, 17.965432], [3.3586, 0.482644, 18.555604], [4.701997, 2.700612, 19.188815], [3.3586, 4.92499, 19.835748], [4.701997, 7.198304, 20.455529], [0.671807, 1.362302, 0.320441], [2.015203, 3.58027, 0.953652], [0.671807, 5.832261, 1.543824], [2.015203, 0.027043, 2.209919], [0.671807, 2.21036, 2.887949], [2.015203, 4.54412, 3.4578], [0.671807, 6.694467, 4.010562], [2.015203, 2.664277, 5.107683], [2.015203, 5.428828, 15.498694], [3.3586, 1.398637, 14.401573], [2.015203, 3.548984, 13.848811], [3.3586, 5.882744, 13.27896], [2.015203, 8.066061, 12.600929], [3.3586, 2.260843, 11.934835], [2.015203, 4.512834, 11.344663], [3.3586, 6.730802, 10.711452], [2.015203, 0.8948, 10.064519], [3.3586, 3.168114, 9.444737], [2.015203, 5.392493, 8.797804], [3.3586, 7.61046, 8.164593], [2.015203, 1.80207, 7.574421], [3.3586, 4.057234, 6.908327], [2.015203, 6.240551, 6.230296], [3.3586, 0.51393, 5.660445], [6.045394, 7.579174, 16.051456], [7.388791, 1.852554, 16.621307], [6.045394, 4.03587, 17.299337], [7.388791, 6.291034, 17.965432], [6.045394, 0.482644, 18.555604], [7.388791, 2.700612, 19.188815], [6.045394, 4.92499, 19.835748], [7.388791, 7.198304, 20.455529], [3.3586, 1.362302, 0.320441], [4.701997, 3.58027, 0.953652], [3.3586, 5.832261, 1.543824], [4.701997, 0.027043, 2.209919], [3.3586, 2.21036, 2.887949], [4.701997, 4.54412, 3.4578], [3.3586, 6.694467, 4.010562], [4.701997, 2.664277, 5.107683], [4.701997, 5.428828, 15.498694], [6.045394, 1.398637, 14.401573], [4.701997, 3.548984, 13.848811], [6.045394, 5.882744, 13.27896], [4.701997, 8.066061, 12.600929], [6.045394, 2.260843, 11.934835], [4.701997, 4.512834, 11.344663], [6.045394, 6.730802, 10.711452], [4.701997, 0.8948, 10.064519], [6.045394, 3.168114, 9.444737], [4.701997, 5.392493, 8.797804], [6.045394, 7.61046, 8.164593], [4.701997, 1.80207, 7.574421], [6.045394, 4.057234, 6.908327], [4.701997, 6.240551, 6.230296], [6.045394, 0.51393, 5.660445], [0.671807, 7.579174, 16.051456], [2.015203, 1.852554, 16.621307], [0.671807, 4.03587, 17.299337], [2.015203, 6.291034, 17.965432], [0.671807, 0.482644, 18.555604], [2.015203, 2.700612, 19.188815], [0.671807, 4.92499, 19.835748], [2.015203, 7.198304, 20.455529], [6.045394, 1.362302, 0.320441], [7.388791, 3.58027, 0.953652], [6.045394, 5.832261, 1.543824], [7.388791, 0.027043, 2.209919], [6.045394, 2.21036, 2.887949], [7.388791, 4.54412, 3.4578], [6.045394, 6.694467, 4.010562], [7.388791, 2.664277, 5.107683], [7.388791, 5.428828, 15.498694], [0.671807, 1.398637, 14.401573], [7.388791, 3.548984, 13.848811], [0.671807, 5.882744, 13.27896], [7.388791, 8.066061, 12.600929], [0.671807, 2.260843, 11.934835], [7.388791, 4.512834, 11.344663], [0.671807, 6.730802, 10.711452], [7.388791, 0.8948, 10.064519], [0.671807, 3.168114, 9.444737], [7.388791, 5.392493, 8.797804], [0.671807, 7.61046, 8.164593], [7.388791, 1.80207, 7.574421], [0.671807, 4.057234, 6.908327], [7.388791, 6.240551, 6.230296], [0.671807, 0.51393, 5.660445]]}, "relaxed_by_dft_angstrom": {"symbols": ["Rh", "Rh", "Rh", "Rh", "Rh", "Rh", "Rh", "Rh", "Rh", "Rh", "Rh", "Rh", "Rh", "Rh", "Rh", "Rh", "Rh", "Rh", "Rh", "Rh", "Rh", "Rh", "Rh", "Rh", "Rh", "Rh", "Rh", "Rh", "Rh", "Rh", "Rh", "Rh", "Rh", "Rh", "Rh", "Rh", "Rh", "Rh", "Rh", "Rh", "Rh", "Rh", "Rh", "Rh", "Rh", "Rh", "Rh", "Rh", "Rh", "Rh", "Rh", "Rh", "Rh", "Rh", "Rh", "Rh", "Rh", "Rh", "Rh", "Rh", "Rh", "Rh", "Rh", "Rh", "Rh", "Rh", "Rh", "Rh", "Rh", "Rh", "Rh", "Rh", "Rh", "Rh", "Rh", "Rh", "Rh", "Rh", "Rh", "Rh", "Rh", "Rh", "Rh", "Rh", "Rh", "Rh", "Rh", "Rh", "Rh", "Rh", "Rh", "Rh", "Rh", "Rh", "Rh", "Rh"], "cell": [[8.060381, 0.0, 0.0], [0.0, 8.060381, 0.0], [0.0, 0.0, 20.782022]], "positions": [[3.3586, 7.581341, 16.048625], [4.701997, 1.863163, 16.630248], [3.3586, 4.046292, 17.308897], [4.701997, 6.29341, 17.966564], [3.3586, 0.483321, 18.555436], [4.701997, 2.701338, 19.191984], [3.3586, 4.923671, 19.841101], [4.701997, 7.199623, 20.450177], [0.671807, 1.361575, 0.317271], [2.015203, 3.579593, 0.95382], [0.671807, 5.829884, 1.542692], [2.015203, 0.016621, 2.200359], [0.671807, 2.199751, 2.879008], [2.015203, 4.541954, 3.460631], [0.671807, 6.699629, 4.013869], [2.015203, 2.669439, 5.104376], [2.015203, 5.423666, 15.495387], [3.3586, 1.393475, 14.40488], [2.015203, 3.551151, 13.851642], [3.3586, 5.893353, 13.270019], [2.015203, 8.076483, 12.59137], [3.3586, 2.26322, 11.933703], [2.015203, 4.513511, 11.344831], [3.3586, 6.731529, 10.708282], [2.015203, 0.893481, 10.059166], [3.3586, 3.169433, 9.45009], [2.015203, 5.391766, 8.800973], [3.3586, 7.609784, 8.164425], [2.015203, 1.799694, 7.575553], [3.3586, 4.046812, 6.917886], [2.015203, 6.229941, 6.239237], [3.3586, 0.511763, 5.657614], [6.045394, 7.581341, 16.048625], [7.388791, 1.863163, 16.630248], [6.045394, 4.046292, 17.308897], [7.388791, 6.29341, 17.966564], [6.045394, 0.483321, 18.555436], [7.388791, 2.701338, 19.191984], [6.045394, 4.923671, 19.841101], [7.388791, 7.199623, 20.450177], [3.3586, 1.361575, 0.317271], [4.701997, 3.579593, 0.95382], [3.3586, 5.829884, 1.542692], [4.701997, 0.016621, 2.200359], [3.3586, 2.199751, 2.879008], [4.701997, 4.541954, 3.460631], [3.3586, 6.699629, 4.013869], [4.701997, 2.669439, 5.104376], [4.701997, 5.423666, 15.495387], [6.045394, 1.393475, 14.40488], [4.701997, 3.551151, 13.851642], [6.045394, 5.893353, 13.270019], [4.701997, 8.076483, 12.59137], [6.045394, 2.26322, 11.933703], [4.701997, 4.513511, 11.344831], [6.045394, 6.731529, 10.708282], [4.701997, 0.893481, 10.059166], [6.045394, 3.169433, 9.45009], [4.701997, 5.391766, 8.800973], [6.045394, 7.609784, 8.164425], [4.701997, 1.799694, 7.575553], [6.045394, 4.046812, 6.917886], [4.701997, 6.229941, 6.239237], [6.045394, 0.511763, 5.657614], [0.671807, 7.581341, 16.048625], [2.015203, 1.863163, 16.630248], [0.671807, 4.046292, 17.308897], [2.015203, 6.29341, 17.966564], [0.671807, 0.483321, 18.555436], [2.015203, 2.701338, 19.191984], [0.671807, 4.923671, 19.841101], [2.015203, 7.199623, 20.450177], [6.045394, 1.361575, 0.317271], [7.388791, 3.579593, 0.95382], [6.045394, 5.829884, 1.542692], [7.388791, 0.016621, 2.200359], [6.045394, 2.199751, 2.879008], [7.388791, 4.541954, 3.460631], [6.045394, 6.699629, 4.013869], [7.388791, 2.669439, 5.104376], [7.388791, 5.423666, 15.495387], [0.671807, 1.393475, 14.40488], [7.388791, 3.551151, 13.851642], [0.671807, 5.893353, 13.270019], [7.388791, 8.076483, 12.59137], [0.671807, 2.26322, 11.933703], [7.388791, 4.513511, 11.344831], [0.671807, 6.731529, 10.708282], [7.388791, 0.893481, 10.059166], [0.671807, 3.169433, 9.45009], [7.388791, 5.391766, 8.800973], [0.671807, 7.609784, 8.164425], [7.388791, 1.799694, 7.575553], [0.671807, 4.046812, 6.917886], [7.388791, 6.229941, 6.239237], [0.671807, 0.511763, 5.657614]]}}, {"cell": "Σ9(221) tilt boundary with one Re", "site": "in place of one Rh, 0.0 Å from site 6, with like sites only 2.68 Å apart, 12 neighbours at 2.64–2.70 Å and the next at 3.78", "energy_from_the_grain_eV": -0.129, "k_mesh": [4, 4, 2], "energy_eV": -620322.6694385876, "stress_GPa": [[0.1662, -0.0, -0.0], [-0.0, -0.6361, 0.0211], [-0.0, 0.0211, -0.8229]], "total_site_moment_bohr_magnetons": 0.0, "start_made_by": "relaxation in the learned potential PET-OMat", "start_angstrom": {"symbols": ["Rh", "Rh", "Rh", "Rh", "Rh", "Rh", "Rh", "Rh", "Rh", "Rh", "Rh", "Rh", "Rh", "Rh", "Rh", "Rh", "Rh", "Rh", "Rh", "Rh", "Rh", "Rh", "Rh", "Rh", "Rh", "Rh", "Rh", "Rh", "Rh", "Rh", "Rh", "Rh", "Rh", "Rh", "Rh", "Rh", "Rh", "Rh", "Rh", "Rh", "Rh", "Rh", "Rh", "Rh", "Rh", "Rh", "Rh", "Rh", "Rh", "Rh", "Rh", "Rh", "Rh", "Rh", "Rh", "Rh", "Rh", "Rh", "Rh", "Rh", "Rh", "Rh", "Rh", "Rh", "Rh", "Rh", "Rh", "Rh", "Rh", "Rh", "Rh", "Re", "Rh", "Rh", "Rh", "Rh", "Rh", "Rh", "Rh", "Rh", "Rh", "Rh", "Rh", "Rh", "Rh", "Rh", "Rh", "Rh", "Rh", "Rh", "Rh", "Rh", "Rh", "Rh", "Rh", "Rh"], "cell": [[8.060381, 0.0, 0.0], [0.0, 8.060381, 0.0], [0.0, 0.0, 20.782022]], "positions": [[3.356854, 7.59541, 16.065303], [4.711341, 1.900864, 16.605503], [3.357124, 4.065851, 17.315713], [4.711965, 6.314289, 17.970689], [3.346464, 0.490308, 18.577223], [4.712181, 2.707094, 19.191183], [3.348225, 4.96245, 19.851418], [4.664901, 7.219744, 20.460002], [0.683738, 1.371141, 0.313692], [2.016148, 3.597916, 0.960786], [0.686634, 5.860068, 1.540205], [2.016148, 0.03037, 2.189844], [0.671753, 2.234959, 2.865433], [2.016148, 4.555921, 3.478965], [0.673355, 6.714508, 4.016146], [2.016148, 2.64802, 5.100912], [2.016148, 5.435101, 15.488415], [3.355336, 1.383115, 14.40624], [2.016148, 3.546968, 13.856792], [3.360492, 5.879831, 13.264737], [2.016148, 8.063849, 12.593248], [3.359794, 2.252557, 11.939338], [2.016148, 4.501002, 11.345899], [3.359492, 6.717554, 10.707374], [2.016148, 0.881413, 10.064162], [3.359605, 3.157055, 9.455077], [2.016148, 5.375928, 8.799894], [3.35954, 7.593366, 8.168676], [2.016148, 1.788029, 7.582232], [3.359222, 4.028494, 6.91861], [2.016148, 6.210493, 6.233849], [3.359871, 0.499009, 5.677425], [6.046338, 7.599708, 16.066271], [7.381335, 1.900864, 16.605503], [6.046338, 4.069332, 17.320519], [7.380711, 6.314289, 17.970689], [6.046338, 0.501235, 18.561535], [7.380495, 2.707094, 19.191183], [6.046338, 4.946326, 19.848141], [7.427775, 7.219744, 20.460002], [3.348557, 1.371141, 0.313692], [4.711727, 3.626188, 0.964707], [3.345661, 5.860068, 1.540205], [4.711601, 0.040509, 2.212614], [3.360542, 2.234959, 2.865433], [4.707203, 4.55434, 3.505067], [3.35894, 6.714508, 4.016146], [4.703707, 2.644016, 5.104669], [4.701217, 5.443175, 15.498362], [6.046338, 1.378766, 14.398236], [4.702545, 3.544407, 13.870283], [6.046338, 5.877226, 13.267912], [4.70257, 8.064185, 12.59326], [6.046338, 2.254267, 11.937926], [4.703074, 4.49992, 11.349704], [6.046338, 6.717615, 10.71026], [4.703077, 0.880916, 10.064536], [6.046338, 3.157237, 9.454749], [4.70299, 5.376084, 8.801409], [6.046338, 7.592566, 8.169814], [4.702544, 1.787295, 7.583992], [6.046338, 4.028288, 6.92064], [4.703477, 6.207261, 6.233475], [6.046338, 0.496477, 5.681791], [0.675441, 7.59541, 16.065303], [2.016148, 1.883602, 16.633824], [0.675171, 4.065851, 17.315713], [2.016148, 6.317007, 17.989761], [0.685831, 0.490308, 18.577223], [2.016148, 2.734023, 19.192709], [0.68407, 4.96245, 19.851418], [2.016148, 7.232999, 20.469], [6.046338, 1.385434, 0.321017], [7.380949, 3.626188, 0.964707], [6.046338, 5.856575, 1.551263], [7.381075, 0.040509, 2.212614], [6.046338, 2.227775, 2.868525], [7.385473, 4.55434, 3.505067], [6.046338, 6.719658, 4.016098], [7.388969, 2.644016, 5.104669], [7.391459, 5.443175, 15.498362], [0.676959, 1.383115, 14.40624], [7.390131, 3.544407, 13.870283], [0.671803, 5.879831, 13.264737], [7.390106, 8.064185, 12.59326], [0.672501, 2.252557, 11.939338], [7.389602, 4.49992, 11.349704], [0.672803, 6.717554, 10.707374], [7.389599, 0.880916, 10.064536], [0.67269, 3.157055, 9.455077], [7.389686, 5.376084, 8.801409], [0.672755, 7.593366, 8.168676], [7.390132, 1.787295, 7.583992], [0.673073, 4.028494, 6.91861], [7.389199, 6.207261, 6.233475], [0.672424, 0.499009, 5.677425]]}, "relaxed_by_dft_angstrom": {"symbols": ["Rh", "Rh", "Rh", "Rh", "Rh", "Rh", "Rh", "Rh", "Rh", "Rh", "Rh", "Rh", "Rh", "Rh", "Rh", "Rh", "Rh", "Rh", "Rh", "Rh", "Rh", "Rh", "Rh", "Rh", "Rh", "Rh", "Rh", "Rh", "Rh", "Rh", "Rh", "Rh", "Rh", "Rh", "Rh", "Rh", "Rh", "Rh", "Rh", "Rh", "Rh", "Rh", "Rh", "Rh", "Rh", "Rh", "Rh", "Rh", "Rh", "Rh", "Rh", "Rh", "Rh", "Rh", "Rh", "Rh", "Rh", "Rh", "Rh", "Rh", "Rh", "Rh", "Rh", "Rh", "Rh", "Rh", "Rh", "Rh", "Rh", "Rh", "Rh", "Re", "Rh", "Rh", "Rh", "Rh", "Rh", "Rh", "Rh", "Rh", "Rh", "Rh", "Rh", "Rh", "Rh", "Rh", "Rh", "Rh", "Rh", "Rh", "Rh", "Rh", "Rh", "Rh", "Rh", "Rh"], "cell": [[8.060381, 0.0, 0.0], [0.0, 8.060381, 0.0], [0.0, 0.0, 20.782022]], "positions": [[3.356526, 7.593032, 16.062327], [4.711653, 1.90064, 16.603536], [3.357245, 4.062362, 17.318615], [4.712076, 6.313991, 17.968744], [3.343778, 0.488611, 18.575589], [4.712661, 2.70397, 19.19395], [3.345389, 4.960748, 19.851196], [4.662445, 7.216724, 20.456936], [0.683861, 1.367857, 0.313873], [2.016148, 3.592179, 0.962833], [0.686096, 5.862855, 1.536756], [2.016148, 0.031444, 2.194643], [0.673323, 2.231295, 2.870257], [2.016148, 4.552043, 3.471407], [0.674801, 6.706547, 4.01827], [2.016148, 2.657911, 5.104238], [2.016148, 5.430446, 15.492988], [3.355355, 1.385823, 14.408304], [2.016148, 3.55069, 13.850532], [3.359183, 5.878541, 13.265877], [2.016148, 8.062962, 12.596456], [3.359581, 2.252499, 11.939205], [2.016148, 4.500508, 11.344341], [3.35939, 6.718782, 10.709295], [2.016148, 0.882233, 10.064376], [3.359738, 3.157487, 9.453462], [2.016148, 5.379082, 8.801809], [3.358831, 7.597554, 8.16751], [2.016148, 1.788323, 7.580744], [3.359304, 4.034107, 6.920038], [2.016148, 6.216253, 6.235777], [3.360735, 0.507815, 5.66594], [6.046338, 7.597517, 16.063953], [7.381023, 1.90064, 16.603536], [6.046338, 4.068856, 17.321608], [7.380601, 6.313991, 17.968744], [6.046338, 0.497651, 18.562367], [7.380015, 2.70397, 19.19395], [6.046338, 4.94586, 19.847603], [7.430231, 7.216724, 20.456936], [3.348434, 1.367857, 0.313873], [4.714473, 3.622715, 0.965884], [3.346199, 5.862855, 1.536756], [4.714484, 0.038235, 2.214342], [3.358972, 2.231295, 2.870257], [4.706848, 4.551487, 3.492364], [3.357494, 6.706547, 4.01827], [4.704704, 2.656276, 5.107438], [4.699088, 5.438915, 15.498179], [6.046338, 1.379274, 14.397017], [4.702213, 3.542442, 13.867245], [6.046338, 5.87771, 13.270822], [4.702079, 8.062258, 12.594812], [6.046338, 2.253464, 11.93801], [4.703522, 4.499719, 11.3494], [6.046338, 6.718588, 10.712998], [4.703165, 0.881273, 10.064913], [6.046338, 3.158231, 9.453999], [4.70297, 5.379567, 8.803085], [6.046338, 7.597098, 8.169598], [4.703393, 1.787557, 7.583679], [6.046338, 4.034685, 6.923419], [4.703346, 6.215258, 6.239375], [6.046338, 0.503009, 5.671955], [0.675769, 7.593032, 16.062327], [2.016148, 1.876949, 16.639429], [0.67505, 4.062362, 17.318615], [2.016148, 6.321798, 17.994927], [0.688517, 0.488611, 18.575589], [2.016148, 2.731376, 19.196278], [0.686906, 4.960748, 19.851196], [2.016148, 7.230821, 20.474931], [6.046338, 1.381005, 0.318241], [7.378203, 3.622715, 0.965884], [6.046338, 5.861131, 1.548017], [7.378192, 0.038235, 2.214342], [6.046338, 2.222179, 2.873483], [7.385828, 4.551487, 3.492364], [6.046338, 6.707887, 4.019524], [7.387972, 2.656276, 5.107438], [7.393588, 5.438915, 15.498179], [0.67694, 1.385823, 14.408304], [7.390463, 3.542442, 13.867245], [0.673112, 5.878541, 13.265877], [7.390597, 8.062258, 12.594812], [0.672714, 2.252499, 11.939205], [7.389155, 4.499719, 11.3494], [0.672905, 6.718782, 10.709295], [7.389511, 0.881273, 10.064913], [0.672558, 3.157487, 9.453462], [7.389706, 5.379567, 8.803085], [0.673464, 7.597554, 8.16751], [7.389283, 1.787557, 7.583679], [0.672992, 4.034107, 6.920038], [7.38933, 6.215258, 6.239375], [0.67156, 0.507815, 5.66594]]}}, {"cell": "Σ9(221) tilt boundary with one Re", "site": "in place of one Rh, 0.0 Å from site 1, with like sites only 2.69 Å apart, 10 neighbours at 2.43–2.67 Å and the next at 3.68", "energy_from_the_grain_eV": -0.032, "k_mesh": [4, 4, 2], "energy_eV": -620322.5726946526, "stress_GPa": [[0.049, -0.0, -0.0], [-0.0, -0.6798, 0.1423], [-0.0, 0.1423, -0.5757]], "total_site_moment_bohr_magnetons": 0.0, "start_made_by": "relaxation in the learned potential PET-OMat", "start_angstrom": {"symbols": ["Rh", "Rh", "Rh", "Rh", "Rh", "Rh", "Rh", "Rh", "Rh", "Rh", "Rh", "Rh", "Rh", "Rh", "Rh", "Rh", "Re", "Rh", "Rh", "Rh", "Rh", "Rh", "Rh", "Rh", "Rh", "Rh", "Rh", "Rh", "Rh", "Rh", "Rh", "Rh", "Rh", "Rh", "Rh", "Rh", "Rh", "Rh", "Rh", "Rh", "Rh", "Rh", "Rh", "Rh", "Rh", "Rh", "Rh", "Rh", "Rh", "Rh", "Rh", "Rh", "Rh", "Rh", "Rh", "Rh", "Rh", "Rh", "Rh", "Rh", "Rh", "Rh", "Rh", "Rh", "Rh", "Rh", "Rh", "Rh", "Rh", "Rh", "Rh", "Rh", "Rh", "Rh", "Rh", "Rh", "Rh", "Rh", "Rh", "Rh", "Rh", "Rh", "Rh", "Rh", "Rh", "Rh", "Rh", "Rh", "Rh", "Rh", "Rh", "Rh", "Rh", "Rh", "Rh", "Rh"], "cell": [[8.060381, 0.0, 0.0], [0.0, 8.060381, 0.0], [0.0, 0.0, 20.782022]], "positions": [[3.350885, 7.545972, 16.008078], [4.716543, 1.869729, 16.64201], [3.339721, 4.039666, 17.288955], [4.710685, 6.286421, 17.968373], [3.359713, 0.477342, 18.55297], [4.709445, 2.685142, 19.213486], [3.357401, 4.92054, 19.843668], [4.700858, 7.196079, 20.450934], [0.674468, 1.360043, 0.325286], [2.016147, 3.580005, 0.95216], [0.672454, 5.828891, 1.547666], [2.016147, 0.016634, 2.206031], [0.673268, 2.200566, 2.883628], [2.016147, 4.544549, 3.463557], [0.673412, 6.702557, 4.019908], [2.016147, 2.673767, 5.108114], [2.016147, 5.426451, 15.500584], [3.363557, 1.405894, 14.412446], [2.016147, 3.570337, 13.909188], [3.362324, 5.934527, 13.319615], [2.016147, 8.105841, 12.582622], [3.360987, 2.273327, 11.928399], [2.016147, 4.527847, 11.357491], [3.355479, 6.744639, 10.711916], [2.016147, 0.907144, 10.061588], [3.358723, 3.18535, 9.457109], [2.016147, 5.403103, 8.80821], [3.359728, 7.620342, 8.166462], [2.016147, 1.812435, 7.58092], [3.35976, 4.055899, 6.921337], [2.016147, 6.238405, 6.247972], [3.359457, 0.516757, 5.66652], [6.046338, 7.565074, 16.024516], [7.376133, 1.869729, 16.64201], [6.046338, 4.042876, 17.325337], [7.381991, 6.286421, 17.968373], [6.046338, 0.474237, 18.548938], [7.383231, 2.685142, 19.213486], [6.046338, 4.9199, 19.846742], [7.391817, 7.196079, 20.450934], [3.357826, 1.360043, 0.325286], [4.702369, 3.581119, 0.959988], [3.359841, 5.828891, 1.547666], [4.704626, 0.017591, 2.202012], [3.359027, 2.200566, 2.883628], [4.703375, 4.546433, 3.46844], [3.358883, 6.702557, 4.019908], [4.702478, 2.67296, 5.109006], [4.683344, 5.387614, 15.514457], [6.046338, 1.412504, 14.411936], [4.703465, 3.559709, 13.839537], [6.046338, 5.916814, 13.300073], [4.704414, 8.09355, 12.592972], [6.046338, 2.277807, 11.935069], [4.701263, 4.530161, 11.354169], [6.046338, 6.741966, 10.715819], [4.703354, 0.90309, 10.061512], [6.046338, 3.182443, 9.454477], [4.702902, 5.403314, 8.807418], [6.046338, 7.623263, 8.1751], [4.702954, 1.813251, 7.581796], [6.046338, 4.056192, 6.920586], [4.703984, 6.238027, 6.244235], [6.046338, 0.517128, 5.66673], [0.68141, 7.545972, 16.008078], [2.016147, 1.834538, 16.637999], [0.692574, 4.039666, 17.288955], [2.016147, 6.287969, 17.948412], [0.672582, 0.477342, 18.55297], [2.016147, 2.692921, 19.190884], [0.674894, 4.92054, 19.843668], [2.016147, 7.20407, 20.468967], [6.046338, 1.357834, 0.326799], [7.390307, 3.581119, 0.959988], [6.046338, 5.829488, 1.548979], [7.38805, 0.017591, 2.202012], [6.046338, 2.200842, 2.885643], [7.389301, 4.546433, 3.46844], [6.046338, 6.705657, 4.01904], [7.390198, 2.67296, 5.109006], [7.409332, 5.387614, 15.514457], [0.668738, 1.405894, 14.412446], [7.389211, 3.559709, 13.839537], [0.669971, 5.934527, 13.319615], [7.388262, 8.09355, 12.592972], [0.671308, 2.273327, 11.928399], [7.391413, 4.530161, 11.354169], [0.676816, 6.744639, 10.711916], [7.389322, 0.90309, 10.061512], [0.673572, 3.18535, 9.457109], [7.389774, 5.403314, 8.807418], [0.672567, 7.620342, 8.166462], [7.389722, 1.813251, 7.581796], [0.672535, 4.055899, 6.921337], [7.388692, 6.238027, 6.244235], [0.672837, 0.516757, 5.66652]]}, "relaxed_by_dft_angstrom": {"symbols": ["Rh", "Rh", "Rh", "Rh", "Rh", "Rh", "Rh", "Rh", "Rh", "Rh", "Rh", "Rh", "Rh", "Rh", "Rh", "Rh", "Re", "Rh", "Rh", "Rh", "Rh", "Rh", "Rh", "Rh", "Rh", "Rh", "Rh", "Rh", "Rh", "Rh", "Rh", "Rh", "Rh", "Rh", "Rh", "Rh", "Rh", "Rh", "Rh", "Rh", "Rh", "Rh", "Rh", "Rh", "Rh", "Rh", "Rh", "Rh", "Rh", "Rh", "Rh", "Rh", "Rh", "Rh", "Rh", "Rh", "Rh", "Rh", "Rh", "Rh", "Rh", "Rh", "Rh", "Rh", "Rh", "Rh", "Rh", "Rh", "Rh", "Rh", "Rh", "Rh", "Rh", "Rh", "Rh", "Rh", "Rh", "Rh", "Rh", "Rh", "Rh", "Rh", "Rh", "Rh", "Rh", "Rh", "Rh", "Rh", "Rh", "Rh", "Rh", "Rh", "Rh", "Rh", "Rh", "Rh"], "cell": [[8.060381, 0.0, 0.0], [0.0, 8.060381, 0.0], [0.0, 0.0, 20.782022]], "positions": [[3.351555, 7.54305, 16.009836], [4.718803, 1.866638, 16.637682], [3.33794, 4.037076, 17.277577], [4.708966, 6.282312, 17.968016], [3.359803, 0.477358, 18.552011], [4.707285, 2.68437, 19.206843], [3.355955, 4.919158, 19.838031], [4.699579, 7.194719, 20.452008], [0.673736, 1.358639, 0.32391], [2.016147, 3.577929, 0.950415], [0.672714, 5.826847, 1.545658], [2.016147, 0.014445, 2.208147], [0.673544, 2.197472, 2.886616], [2.016147, 4.542156, 3.457899], [0.673326, 6.698503, 4.021448], [2.016147, 2.680083, 5.110513], [2.016147, 5.438509, 15.495699], [3.361978, 1.408317, 14.412436], [2.016147, 3.575243, 13.928517], [3.366016, 5.930277, 13.322161], [2.016147, 8.0997, 12.5879], [3.358689, 2.275971, 11.92774], [2.016147, 4.526723, 11.368567], [3.355581, 6.743132, 10.715964], [2.016147, 0.90695, 10.065442], [3.358904, 3.186164, 9.457662], [2.016147, 5.406205, 8.811809], [3.358728, 7.622827, 8.167844], [2.016147, 1.814083, 7.581943], [3.359837, 4.060714, 6.923526], [2.016147, 6.24362, 6.251387], [3.359177, 0.521536, 5.662603], [6.046338, 7.572552, 16.039481], [7.373873, 1.866638, 16.637682], [6.046338, 4.041169, 17.324355], [7.383709, 6.282312, 17.968016], [6.046338, 0.471034, 18.550358], [7.385391, 2.68437, 19.206843], [6.046338, 4.91795, 19.843698], [7.393096, 7.194719, 20.452008], [3.358559, 1.358639, 0.32391], [4.702326, 3.578143, 0.958567], [3.359581, 5.826847, 1.545658], [4.704802, 0.01676, 2.204339], [3.358751, 2.197472, 2.886616], [4.703222, 4.545216, 3.464731], [3.358969, 6.698503, 4.021448], [4.702457, 2.679027, 5.110355], [4.686966, 5.396863, 15.51289], [6.046338, 1.406588, 14.409969], [4.704978, 3.556615, 13.841294], [6.046338, 5.915185, 13.293007], [4.702581, 8.091941, 12.595316], [6.046338, 2.27955, 11.93672], [4.698874, 4.527144, 11.354227], [6.046338, 6.740111, 10.717411], [4.704448, 0.903612, 10.063669], [6.046338, 3.181096, 9.453712], [4.703517, 5.405184, 8.808543], [6.046338, 7.626146, 8.175223], [4.703064, 1.814744, 7.58077], [6.046338, 4.063038, 6.920988], [4.703707, 6.242638, 6.246065], [6.046338, 0.521269, 5.662302], [0.68074, 7.54305, 16.009836], [2.016147, 1.830741, 16.637289], [0.694355, 4.037076, 17.277577], [2.016147, 6.286281, 17.940216], [0.672492, 0.477358, 18.552011], [2.016147, 2.695278, 19.187999], [0.67634, 4.919158, 19.838031], [2.016147, 7.202763, 20.467281], [6.046338, 1.353021, 0.324747], [7.39035, 3.578143, 0.958567], [6.046338, 5.826842, 1.546691], [7.387874, 0.01676, 2.204339], [6.046338, 2.198996, 2.889275], [7.389454, 4.545216, 3.464731], [6.046338, 6.70186, 4.019463], [7.390219, 2.679027, 5.110355], [7.40571, 5.396863, 15.51289], [0.670316, 1.408317, 14.412436], [7.387698, 3.556615, 13.841294], [0.666279, 5.930277, 13.322161], [7.390094, 8.091941, 12.595316], [0.673605, 2.275971, 11.92774], [7.393802, 4.527144, 11.354227], [0.676714, 6.743132, 10.715964], [7.388228, 0.903612, 10.063669], [0.673391, 3.186164, 9.457662], [7.389159, 5.405184, 8.808543], [0.673567, 7.622827, 8.167844], [7.389612, 1.814744, 7.58077], [0.672458, 4.060714, 6.923526], [7.388968, 6.242638, 6.246065], [0.673117, 0.521536, 5.662603]]}}, {"cell": "Σ9(221) tilt boundary with one Re", "site": "in place of one Rh, 0.0 Å from site 5, with like sites only 2.69 Å apart, 12 neighbours at 2.62–2.69 Å and the next at 3.75", "energy_from_the_grain_eV": 0.036, "k_mesh": [4, 4, 2], "energy_eV": -620322.5047320742, "stress_GPa": [[0.1126, -0.0, -0.0], [-0.0, -0.7112, 0.0058], [-0.0, 0.0058, -0.8598]], "total_site_moment_bohr_magnetons": 0.0, "start_made_by": "relaxation in the learned potential PET-OMat", "start_angstrom": {"symbols": ["Rh", "Rh", "Rh", "Rh", "Rh", "Rh", "Rh", "Rh", "Rh", "Rh", "Rh", "Rh", "Rh", "Rh", "Rh", "Rh", "Rh", "Rh", "Rh", "Rh", "Rh", "Rh", "Rh", "Rh", "Rh", "Rh", "Rh", "Rh", "Rh", "Rh", "Rh", "Rh", "Rh", "Rh", "Rh", "Rh", "Rh", "Rh", "Rh", "Rh", "Rh", "Rh", "Rh", "Rh", "Rh", "Rh", "Rh", "Rh", "Rh", "Rh", "Rh", "Rh", "Rh", "Rh", "Rh", "Rh", "Rh", "Rh", "Rh", "Rh", "Rh", "Rh", "Rh", "Rh", "Rh", "Rh", "Rh", "Re", "Rh", "Rh", "Rh", "Rh", "Rh", "Rh", "Rh", "Rh", "Rh", "Rh", "Rh", "Rh", "Rh", "Rh", "Rh", "Rh", "Rh", "Rh", "Rh", "Rh", "Rh", "Rh", "Rh", "Rh", "Rh", "Rh", "Rh", "Rh"], "cell": [[8.060381, 0.0, 0.0], [0.0, 8.060381, 0.0], [0.0, 0.0, 20.782022]], "positions": [[3.373198, 7.576435, 16.05913], [4.710266, 1.848483, 16.635593], [3.347642, 4.070292, 17.331575], [4.659794, 6.296007, 17.974047], [3.347062, 0.472361, 18.555104], [4.711658, 2.725621, 19.201957], [3.343677, 4.940119, 19.833445], [4.712185, 7.201599, 20.461289], [0.674179, 1.367935, 0.320289], [2.016147, 3.584495, 0.954802], [0.674522, 5.83241, 1.548946], [2.016147, 0.028426, 2.222522], [0.673437, 2.203514, 2.884162], [2.016147, 4.545958, 3.463745], [0.673357, 6.70548, 4.018892], [2.016147, 2.670672, 5.108744], [2.016147, 5.435929, 15.487267], [3.354376, 1.406519, 14.408285], [2.016147, 3.556553, 13.851499], [3.360842, 5.893956, 13.269876], [2.016147, 8.080113, 12.595751], [3.360517, 2.266503, 11.935614], [2.016147, 4.517248, 11.345814], [3.359091, 6.735781, 10.712236], [2.016147, 0.896485, 10.063102], [3.3596, 3.17227, 9.453391], [2.016147, 5.394835, 8.804308], [3.359638, 7.612115, 8.168863], [2.016147, 1.802405, 7.580113], [3.359612, 4.04896, 6.921797], [2.016147, 6.231914, 6.244108], [3.359248, 0.513201, 5.665251], [6.046338, 7.583639, 16.067832], [7.38241, 1.848483, 16.635593], [6.046338, 4.050437, 17.318894], [7.432882, 6.296007, 17.974047], [6.046338, 0.487697, 18.5659], [7.381018, 2.725621, 19.201957], [6.046338, 4.93317, 19.850125], [7.38049, 7.201599, 20.461289], [3.358116, 1.367935, 0.320289], [4.708721, 3.57452, 0.974998], [3.357773, 5.83241, 1.548946], [4.699943, 0.020448, 2.202648], [3.358858, 2.203514, 2.884162], [4.702418, 4.549578, 3.473306], [3.358938, 6.70548, 4.018892], [4.70206, 2.669012, 5.110107], [4.708585, 5.422853, 15.501488], [6.046338, 1.396508, 14.406737], [4.704924, 3.555986, 13.851637], [6.046338, 5.895847, 13.271407], [4.702032, 8.080558, 12.597887], [6.046338, 2.265947, 11.936677], [4.703295, 4.51681, 11.34594], [6.046338, 6.735698, 10.711774], [4.702748, 0.89647, 10.064053], [6.046338, 3.171882, 9.453092], [4.703201, 5.394749, 8.804501], [6.046338, 7.612461, 8.168722], [4.703006, 1.801667, 7.580654], [6.046338, 4.048694, 6.92119], [4.702968, 6.231655, 6.243108], [6.046338, 0.514306, 5.663571], [0.659097, 7.576435, 16.05913], [2.016147, 1.877316, 16.62464], [0.684653, 4.070292, 17.331575], [2.016147, 6.316811, 17.946417], [0.685233, 0.472361, 18.555104], [2.016147, 2.695769, 19.196756], [0.688618, 4.940119, 19.833445], [2.016147, 7.196968, 20.437532], [6.046338, 1.364639, 0.317172], [7.383955, 3.57452, 0.974998], [6.046338, 5.831001, 1.550455], [7.392733, 0.020448, 2.202648], [6.046338, 2.204231, 2.889102], [7.390258, 4.549578, 3.473306], [6.046338, 6.70727, 4.019205], [7.390616, 2.669012, 5.110107], [7.384091, 5.422853, 15.501488], [0.677919, 1.406519, 14.408285], [7.387752, 3.555986, 13.851637], [0.671453, 5.893956, 13.269876], [7.390644, 8.080558, 12.597887], [0.671778, 2.266503, 11.935614], [7.389381, 4.51681, 11.34594], [0.673204, 6.735781, 10.712236], [7.389928, 0.89647, 10.064053], [0.672695, 3.17227, 9.453391], [7.389474, 5.394749, 8.804501], [0.672657, 7.612115, 8.168863], [7.38967, 1.801667, 7.580654], [0.672683, 4.04896, 6.921797], [7.389708, 6.231655, 6.243108], [0.673047, 0.513201, 5.665251]]}, "relaxed_by_dft_angstrom": {"symbols": ["Rh", "Rh", "Rh", "Rh", "Rh", "Rh", "Rh", "Rh", "Rh", "Rh", "Rh", "Rh", "Rh", "Rh", "Rh", "Rh", "Rh", "Rh", "Rh", "Rh", "Rh", "Rh", "Rh", "Rh", "Rh", "Rh", "Rh", "Rh", "Rh", "Rh", "Rh", "Rh", "Rh", "Rh", "Rh", "Rh", "Rh", "Rh", "Rh", "Rh", "Rh", "Rh", "Rh", "Rh", "Rh", "Rh", "Rh", "Rh", "Rh", "Rh", "Rh", "Rh", "Rh", "Rh", "Rh", "Rh", "Rh", "Rh", "Rh", "Rh", "Rh", "Rh", "Rh", "Rh", "Rh", "Rh", "Rh", "Re", "Rh", "Rh", "Rh", "Rh", "Rh", "Rh", "Rh", "Rh", "Rh", "Rh", "Rh", "Rh", "Rh", "Rh", "Rh", "Rh", "Rh", "Rh", "Rh", "Rh", "Rh", "Rh", "Rh", "Rh", "Rh", "Rh", "Rh", "Rh"], "cell": [[8.060381, 0.0, 0.0], [0.0, 8.060381, 0.0], [0.0, 0.0, 20.782022]], "positions": [[3.367906, 7.572984, 16.060428], [4.711973, 1.848758, 16.634558], [3.345779, 4.064416, 17.328223], [4.660961, 6.295557, 17.970329], [3.348777, 0.471317, 18.55541], [4.713634, 2.725725, 19.202787], [3.343425, 4.941226, 19.826805], [4.711051, 7.20055, 20.461295], [0.674731, 1.367105, 0.320861], [2.016147, 3.586384, 0.954278], [0.675891, 5.831558, 1.547475], [2.016147, 0.027925, 2.228269], [0.672555, 2.203419, 2.88443], [2.016147, 4.543341, 3.461338], [0.672793, 6.701429, 4.020528], [2.016147, 2.673492, 5.108662], [2.016147, 5.438313, 15.488869], [3.355096, 1.404329, 14.408405], [2.016147, 3.562435, 13.849123], [3.362089, 5.894049, 13.271901], [2.016147, 8.081359, 12.596693], [3.360104, 2.268728, 11.938248], [2.016147, 4.517291, 11.346307], [3.358633, 6.736237, 10.714879], [2.016147, 0.897899, 10.064753], [3.359519, 3.172815, 9.453298], [2.016147, 5.397007, 8.804603], [3.359489, 7.613968, 8.170056], [2.016147, 1.803385, 7.579754], [3.358832, 4.052391, 6.921676], [2.016147, 6.236149, 6.24492], [3.359309, 0.515755, 5.662259], [6.046338, 7.581844, 16.06573], [7.380703, 1.848758, 16.634558], [6.046338, 4.047501, 17.320423], [7.431715, 6.295557, 17.970329], [6.046338, 0.483392, 18.565687], [7.379041, 2.725725, 19.202787], [6.046338, 4.937842, 19.848925], [7.381624, 7.20055, 20.461295], [3.357563, 1.367105, 0.320861], [4.708179, 3.573823, 0.975257], [3.356404, 5.831558, 1.547475], [4.699321, 0.01948, 2.206132], [3.35974, 2.203419, 2.88443], [4.701321, 4.547193, 3.468426], [3.359501, 6.701429, 4.020528], [4.703073, 2.673619, 5.111338], [4.707708, 5.424126, 15.49819], [6.046338, 1.397857, 14.40537], [4.705334, 3.552079, 13.853374], [6.046338, 5.896216, 13.272217], [4.702504, 8.080082, 12.599044], [6.046338, 2.267004, 11.933622], [4.703483, 4.515982, 11.346471], [6.046338, 6.734777, 10.71416], [4.703191, 0.896566, 10.063889], [6.046338, 3.172021, 9.452309], [4.703648, 5.395986, 8.805099], [6.046338, 7.614915, 8.168689], [4.70234, 1.802728, 7.580121], [6.046338, 4.051185, 6.921986], [4.703773, 6.235342, 6.245682], [6.046338, 0.516069, 5.659696], [0.664388, 7.572984, 16.060428], [2.016147, 1.873991, 16.625527], [0.686516, 4.064416, 17.328223], [2.016147, 6.320984, 17.952711], [0.683518, 0.471317, 18.55541], [2.016147, 2.692726, 19.196561], [0.68887, 4.941226, 19.826805], [2.016147, 7.19385, 20.433166], [6.046338, 1.364121, 0.318608], [7.384496, 3.573823, 0.975257], [6.046338, 5.830787, 1.548644], [7.393355, 0.01948, 2.206132], [6.046338, 2.20061, 2.892811], [7.391354, 4.547193, 3.468426], [6.046338, 6.701739, 4.020956], [7.389603, 2.673619, 5.111338], [7.384968, 5.424126, 15.49819], [0.677198, 1.404329, 14.408405], [7.387342, 3.552079, 13.853374], [0.670206, 5.894049, 13.271901], [7.390172, 8.080082, 12.599044], [0.67219, 2.268728, 11.938248], [7.389193, 4.515982, 11.346471], [0.673661, 6.736237, 10.714879], [7.389484, 0.896566, 10.063889], [0.672776, 3.172815, 9.453298], [7.389028, 5.395986, 8.805099], [0.672806, 7.613968, 8.170056], [7.390336, 1.802728, 7.580121], [0.673463, 4.052391, 6.921676], [7.388902, 6.235342, 6.245682], [0.672986, 0.515755, 5.662259]]}}, {"cell": "clean Σ5(100) twist boundary", "k_mesh": [4, 4, 2], "energy_eV": -641516.1895458375, "stress_GPa": [[0.8023, 0.0, -0.0], [0.0, 0.8023, -0.0], [-0.0, -0.0, -0.1472]], "total_site_moment_bohr_magnetons": 0.0, "start_made_by": "relaxation in the learned potential PET-OMat", "start_angstrom": {"symbols": ["Rh", "Rh", "Rh", "Rh", "Rh", "Rh", "Rh", "Rh", "Rh", "Rh", "Rh", "Rh", "Rh", "Rh", "Rh", "Rh", "Rh", "Rh", "Rh", "Rh", "Rh", "Rh", "Rh", "Rh", "Rh", "Rh", "Rh", "Rh", "Rh", "Rh", "Rh", "Rh", "Rh", "Rh", "Rh", "Rh", "Rh", "Rh", "Rh", "Rh", "Rh", "Rh", "Rh", "Rh", "Rh", "Rh", "Rh", "Rh", "Rh", "Rh", "Rh", "Rh", "Rh", "Rh", "Rh", "Rh", "Rh", "Rh", "Rh", "Rh", "Rh", "Rh", "Rh", "Rh", "Rh", "Rh", "Rh", "Rh", "Rh", "Rh", "Rh", "Rh", "Rh", "Rh", "Rh", "Rh", "Rh", "Rh", "Rh", "Rh", "Rh", "Rh", "Rh", "Rh", "Rh", "Rh", "Rh", "Rh", "Rh", "Rh", "Rh", "Rh", "Rh", "Rh", "Rh", "Rh", "Rh", "Rh", "Rh", "Rh"], "cell": [[8.060381, -2.686794, 0.0], [2.686794, 8.060381, 0.0], [0.0, 0.0, 19.503282]], "positions": [[8.083359, 2.701958, 15.791338], [2.668111, 2.695696, 15.791338], [2.692072, 5.36479, 15.791338], [8.062528, -2.67476, 15.519738], [8.059397, 0.032864, 15.791338], [9.422802, 4.045449, 17.599945], [4.035563, 4.025347, 17.599945], [6.715907, 1.372307, 17.599945], [1.328668, 1.352205, 17.599945], [1.345544, 4.042224, 17.627482], [0.002148, 0.012033, 0.010569], [8.048191, 0.004111, 0.010569], [8.054606, 2.713164, 0.010569], [2.696864, 2.68449, 0.010569], [2.703279, 5.393543, 0.010569], [1.328668, 1.352205, 1.924476], [1.345544, 4.042224, 1.896938], [9.422802, 4.045449, 1.924476], [4.035563, 4.025347, 1.924476], [6.715907, 1.372307, 1.924476], [2.668111, 2.695696, 3.733082], [2.692072, 5.36479, 3.733082], [5.375735, 2.698827, 4.004682], [8.059397, 0.032864, 3.733082], [8.083359, 2.701958, 3.733082], [2.972624, 6.206444, 13.484723], [7.778846, -0.80879, 13.484723], [7.241705, 2.98251, 13.484723], [9.405925, 1.35543, 13.756323], [3.509765, 2.415144, 13.484723], [7.537876, 1.098317, 11.676117], [1.602657, 2.174174, 11.676117], [9.148812, 3.22348, 11.676117], [3.213594, 4.299337, 11.676117], [5.375735, 2.698827, 11.64858], [9.405925, 1.35543, 9.76221], [3.480039, 2.423431, 9.76221], [2.964337, 6.176718, 9.76221], [7.787133, -0.779064, 9.76221], [7.271431, 2.974223, 9.76221], [3.213594, 4.299337, 7.848304], [8.062528, -2.67476, 7.875841], [7.537876, 1.098317, 7.848304], [1.602657, 2.174174, 7.848304], [9.148812, 3.22348, 7.848304], [7.778846, -0.80879, 6.039697], [7.241705, 2.98251, 6.039697], [9.405925, 1.35543, 5.768097], [3.509765, 2.415144, 6.039697], [2.972624, 6.206444, 6.039697], [2.709772, 0.015165, 15.791338], [8.041698, 5.382489, 15.791338], [5.378866, -0.008797, 15.791338], [5.375735, 2.698827, 15.519738], [5.372603, 5.406451, 15.791338], [4.049214, 1.358655, 17.599945], [6.722357, -1.34824, 17.599945], [4.029113, 6.745894, 17.599945], [6.702255, 4.038999, 17.599945], [4.032338, -1.331364, 17.627482], [5.375735, 2.698827, 0.010569], [5.361397, 5.377698, 0.010569], [2.681018, 0.026371, 0.010569], [8.070451, 5.371283, 0.010569], [5.390072, 0.019956, 0.010569], [6.702255, 4.038999, 1.924476], [4.032338, -1.331364, 1.896938], [4.049214, 1.358655, 1.924476], [6.722357, -1.34824, 1.924476], [4.029113, 6.745894, 1.924476], [8.041698, 5.382489, 3.733082], [5.378866, -0.008797, 3.733082], [8.062528, -2.67476, 4.004682], [5.372603, 5.406451, 3.733082], [2.709772, 0.015165, 3.733082], [5.659418, 0.832857, 13.484723], [5.092052, 4.564797, 13.484723], [1.868117, 0.295716, 13.484723], [4.032338, -1.331364, 13.756323], [8.883352, 5.101938, 13.484723], [4.851082, 6.471904, 11.676117], [6.976245, 4.860968, 11.676117], [3.775225, 0.536686, 11.676117], [5.900388, -1.07425, 11.676117], [8.062528, -2.67476, 11.64858], [4.032338, -1.331364, 9.76221], [8.853626, 5.110225, 9.76221], [5.65113, 0.803131, 9.76221], [5.100339, 4.594523, 9.76221], [1.897844, 0.287429, 9.76221], [5.900388, -1.07425, 7.848304], [5.375735, 2.698827, 7.875841], [4.851082, 6.471904, 7.848304], [6.976245, 4.860968, 7.848304], [3.775225, 0.536686, 7.848304], [5.092052, 4.564797, 6.039697], [1.868117, 0.295716, 6.039697], [4.032338, -1.331364, 5.768097], [8.883352, 5.101938, 6.039697], [5.659418, 0.832857, 6.039697]]}, "relaxed_by_dft_angstrom": {"symbols": ["Rh", "Rh", "Rh", "Rh", "Rh", "Rh", "Rh", "Rh", "Rh", "Rh", "Rh", "Rh", "Rh", "Rh", "Rh", "Rh", "Rh", "Rh", "Rh", "Rh", "Rh", "Rh", "Rh", "Rh", "Rh", "Rh", "Rh", "Rh", "Rh", "Rh", "Rh", "Rh", "Rh", "Rh", "Rh", "Rh", "Rh", "Rh", "Rh", "Rh", "Rh", "Rh", "Rh", "Rh", "Rh", "Rh", "Rh", "Rh", "Rh", "Rh", "Rh", "Rh", "Rh", "Rh", "Rh", "Rh", "Rh", "Rh", "Rh", "Rh", "Rh", "Rh", "Rh", "Rh", "Rh", "Rh", "Rh", "Rh", "Rh", "Rh", "Rh", "Rh", "Rh", "Rh", "Rh", "Rh", "Rh", "Rh", "Rh", "Rh", "Rh", "Rh", "Rh", "Rh", "Rh", "Rh", "Rh", "Rh", "Rh", "Rh", "Rh", "Rh", "Rh", "Rh", "Rh", "Rh", "Rh", "Rh", "Rh", "Rh"], "cell": [[8.060381, -2.686794, 0.0], [2.686794, 8.060381, 0.0], [0.0, 0.0, 19.503282]], "positions": [[8.09272, 2.694908, 15.78222], [2.65875, 2.702746, 15.78222], [2.685023, 5.35543, 15.78222], [8.062528, -2.674761, 15.528626], [8.066447, 0.042224, 15.78222], [9.417969, 4.045945, 17.601695], [4.03606, 4.030181, 17.601695], [6.71541, 1.367473, 17.601695], [1.333501, 1.351709, 17.601695], [1.345544, 4.042224, 17.639641], [0.002147, 0.012033, 0.010569], [8.04953, 7.3e-05, 0.010569], [8.050569, 2.711825, 0.010569], [2.700901, 2.685829, 0.010569], [2.701939, 5.397581, 0.010569], [1.333501, 1.351709, 1.922726], [1.345544, 4.042224, 1.884779], [9.417969, 4.045945, 1.922726], [4.03606, 4.030181, 1.922726], [6.71541, 1.367473, 1.922726], [2.65875, 2.702746, 3.7422], [2.685023, 5.35543, 3.7422], [5.375735, 2.698827, 3.995795], [8.066447, 0.042224, 3.7422], [8.09272, 2.694908, 3.7422], [2.9726, 6.218163, 13.493841], [7.778869, -0.820509, 13.493841], [7.229986, 2.982486, 13.493841], [9.405925, 1.35543, 13.747436], [3.521483, 2.415168, 13.493841], [7.535373, 1.094152, 11.674367], [1.606822, 2.171672, 11.674367], [9.144648, 3.225982, 11.674367], [3.216097, 4.303502, 11.674367], [5.375735, 2.698827, 11.63642], [9.405925, 1.35543, 9.76221], [3.477612, 2.426925, 9.76221], [2.960843, 6.174292, 9.76221], [7.790626, -0.776638, 9.76221], [7.273857, 2.970729, 9.76221], [3.216097, 4.303502, 7.850054], [8.062528, -2.674761, 7.888], [7.535373, 1.094152, 7.850054], [1.606822, 2.171672, 7.850054], [9.144648, 3.225982, 7.850054], [7.778869, -0.820509, 6.030579], [7.229986, 2.982486, 6.030579], [9.405925, 1.35543, 5.776985], [3.521483, 2.415168, 6.030579], [2.9726, 6.218163, 6.030579], [2.719132, 0.008115, 15.78222], [8.032337, 5.389539, 15.78222], [5.371816, -0.018158, 15.78222], [5.375735, 2.698827, 15.528626], [5.379654, 5.415812, 15.78222], [4.044381, 1.359152, 17.601695], [6.722853, -1.343407, 17.601695], [4.028616, 6.741061, 17.601695], [6.707088, 4.038502, 17.601695], [4.032338, -1.331364, 17.639641], [5.375735, 2.698827, 0.010569], [5.362737, 5.373661, 0.010569], [2.676981, 0.025032, 0.010569], [8.074489, 5.372622, 0.010569], [5.388733, 0.023993, 0.010569], [6.707088, 4.038502, 1.922726], [4.032338, -1.331364, 1.884779], [4.044381, 1.359152, 1.922726], [6.722853, -1.343407, 1.922726], [4.028616, 6.741061, 1.922726], [8.032337, 5.389539, 3.7422], [5.371816, -0.018158, 3.7422], [8.062528, -2.674761, 3.995795], [5.379654, 5.415812, 3.7422], [2.719132, 0.008115, 3.7422], [5.659394, 0.844576, 13.493841], [5.092076, 4.553078, 13.493841], [1.856399, 0.295693, 13.493841], [4.032338, -1.331364, 13.747436], [8.895071, 5.101961, 13.493841], [4.84858, 6.46774, 11.674367], [6.98041, 4.858465, 11.674367], [3.77106, 0.539189, 11.674367], [5.90289, -1.070086, 11.674367], [8.062528, -2.674761, 11.63642], [4.032338, -1.331364, 9.76221], [8.8512, 5.113719, 9.76221], [5.647637, 0.800705, 9.76221], [5.103833, 4.596949, 9.76221], [1.90027, 0.283935, 9.76221], [5.90289, -1.070086, 7.850054], [5.375735, 2.698827, 7.888], [4.84858, 6.46774, 7.850054], [6.98041, 4.858465, 7.850054], [3.77106, 0.539189, 7.850054], [5.092076, 4.553078, 6.030579], [1.856399, 0.295693, 6.030579], [4.032338, -1.331364, 5.776985], [8.895071, 5.101961, 6.030579], [5.659394, 0.844576, 6.030579]]}}, {"cell": "Σ5(100) twist boundary with one Re", "site": "in place of one Rh, 0.1 Å from site 3, with like sites only 2.67 Å apart, 12 neighbours at 2.60–2.72 Å and the next at 3.78", "energy_from_the_grain_eV": -0.154, "k_mesh": [4, 4, 2], "energy_eV": -645982.4930757451, "stress_GPa": [[0.636, 0.0011, 0.0459], [0.0011, 0.5905, -0.0987], [0.0459, -0.0987, -0.1572]], "total_site_moment_bohr_magnetons": 0.0, "start_made_by": "relaxation in the learned potential PET-OMat", "start_angstrom": {"symbols": ["Rh", "Rh", "Rh", "Rh", "Rh", "Rh", "Rh", "Rh", "Rh", "Rh", "Rh", "Rh", "Rh", "Rh", "Rh", "Rh", "Rh", "Re", "Rh", "Rh", "Rh", "Rh", "Rh", "Rh", "Rh", "Rh", "Rh", "Rh", "Rh", "Rh", "Rh", "Rh", "Rh", "Rh", "Rh", "Rh", "Rh", "Rh", "Rh", "Rh", "Rh", "Rh", "Rh", "Rh", "Rh", "Rh", "Rh", "Rh", "Rh", "Rh", "Rh", "Rh", "Rh", "Rh", "Rh", "Rh", "Rh", "Rh", "Rh", "Rh", "Rh", "Rh", "Rh", "Rh", "Rh", "Rh", "Rh", "Rh", "Rh", "Rh", "Rh", "Rh", "Rh", "Rh", "Rh", "Rh", "Rh", "Rh", "Rh", "Rh", "Rh", "Rh", "Rh", "Rh", "Rh", "Rh", "Rh", "Rh", "Rh", "Rh", "Rh", "Rh", "Rh", "Rh", "Rh", "Rh", "Rh", "Rh", "Rh", "Rh"], "cell": [[8.060381, -2.686794, 0.0], [2.686794, 8.060381, 0.0], [0.0, 0.0, 19.503282]], "positions": [[8.097955, 2.685389, 15.787809], [2.661904, 2.689388, 15.785052], [2.694196, 5.345048, 15.783495], [8.066387, -2.678762, 15.537452], [8.073765, 0.034473, 15.788094], [9.426157, 4.036892, 17.596321], [4.05344, 4.012023, 17.596594], [6.714448, 1.34923, 17.59704], [1.345351, 1.349876, 17.601393], [1.353924, 4.034389, 17.646624], [0.001397, -0.011372, 0.023427], [8.05642, -0.009695, 0.018347], [8.073594, 2.714801, 0.032326], [2.707734, 2.673346, 0.016029], [2.697482, 5.395845, 0.029703], [1.34609, 1.327467, 1.923747], [1.349183, 4.052766, 1.886101], [9.424374, 4.022395, 1.965918], [4.035279, 4.013085, 1.930535], [6.715439, 1.365008, 1.924945], [2.655687, 2.678368, 3.743961], [2.690898, 5.332429, 3.755418], [5.3765, 2.704261, 3.999573], [8.076201, 0.022743, 3.734329], [8.088724, 2.660716, 3.743154], [2.966813, 6.23445, 13.498885], [7.772777, -0.804936, 13.496546], [7.225593, 2.999504, 13.50257], [9.403501, 1.367198, 13.750553], [3.517948, 2.434469, 13.493665], [7.529564, 1.111577, 11.678914], [1.602252, 2.189597, 11.67915], [9.139581, 3.243437, 11.678949], [3.209949, 4.321586, 11.678364], [5.372135, 2.718102, 11.640131], [9.399763, 1.37567, 9.7664], [3.472256, 2.446032, 9.765957], [2.955724, 6.194679, 9.766559], [7.78533, -0.755919, 9.766558], [7.26929, 2.987997, 9.765637], [3.208846, 4.323329, 7.854007], [8.056862, -2.651493, 7.891172], [7.528864, 1.113564, 7.852226], [1.600532, 2.191681, 7.85257], [9.138923, 3.245832, 7.853136], [7.772824, -0.804261, 6.032612], [7.223379, 3.011667, 6.037124], [9.397232, 1.368662, 5.781157], [3.518097, 2.4369, 6.03758], [2.965379, 6.24093, 6.037772], [2.724929, -0.005756, 15.784869], [8.03776, 5.380231, 15.788854], [5.378989, -0.027424, 15.780152], [5.378292, 2.695132, 15.532596], [5.387197, 5.405689, 15.788468], [4.048619, 1.347894, 17.606789], [6.730549, -1.353264, 17.608665], [4.034817, 6.728751, 17.609497], [6.717558, 4.026464, 17.610298], [4.030469, -1.334866, 17.638928], [5.384125, 2.687472, 0.013422], [5.367359, 5.362851, 0.018272], [2.684995, 0.009, 0.017697], [8.093544, 5.352675, 0.021706], [5.399107, 0.011399, 0.014508], [6.738504, 4.035202, 1.921895], [4.056308, -1.342751, 1.888814], [4.051375, 1.344501, 1.927945], [6.739147, -1.387708, 1.930185], [4.005131, 6.725342, 1.935398], [8.039248, 5.372487, 3.739248], [5.386589, -0.0292, 3.750366], [8.059431, -2.694105, 3.957058], [5.393948, 5.409272, 3.74088], [2.732908, -0.010416, 3.747605], [5.653777, 0.862067, 13.497075], [5.087222, 4.570427, 13.495707], [1.852808, 0.314126, 13.503104], [4.033974, -1.318145, 13.754506], [8.891307, 5.119077, 13.494982], [4.842668, 6.486008, 11.680004], [6.976307, 4.875473, 11.679003], [3.766284, 0.557321, 11.678706], [5.897275, -1.053261, 11.677986], [8.058017, -2.656205, 11.640987], [4.026245, -1.311363, 9.768871], [8.846585, 5.132027, 9.766543], [5.640939, 0.820792, 9.765952], [5.09898, 4.617473, 9.767447], [1.894741, 0.303016, 9.768717], [5.897358, -1.048971, 7.85308], [5.37121, 2.722076, 7.892877], [4.840733, 6.488077, 7.855946], [6.976305, 4.882336, 7.855883], [3.766077, 0.562083, 7.857852], [5.085082, 4.574276, 6.035647], [1.853073, 0.316001, 6.034559], [4.015818, -1.302198, 5.804251], [8.889312, 5.12587, 6.037186], [5.653056, 0.866449, 6.032272]]}, "relaxed_by_dft_angstrom": {"symbols": ["Rh", "Rh", "Rh", "Rh", "Rh", "Rh", "Rh", "Rh", "Rh", "Rh", "Rh", "Rh", "Rh", "Rh", "Rh", "Rh", "Rh", "Re", "Rh", "Rh", "Rh", "Rh", "Rh", "Rh", "Rh", "Rh", "Rh", "Rh", "Rh", "Rh", "Rh", "Rh", "Rh", "Rh", "Rh", "Rh", "Rh", "Rh", "Rh", "Rh", "Rh", "Rh", "Rh", "Rh", "Rh", "Rh", "Rh", "Rh", "Rh", "Rh", "Rh", "Rh", "Rh", "Rh", "Rh", "Rh", "Rh", "Rh", "Rh", "Rh", "Rh", "Rh", "Rh", "Rh", "Rh", "Rh", "Rh", "Rh", "Rh", "Rh", "Rh", "Rh", "Rh", "Rh", "Rh", "Rh", "Rh", "Rh", "Rh", "Rh", "Rh", "Rh", "Rh", "Rh", "Rh", "Rh", "Rh", "Rh", "Rh", "Rh", "Rh", "Rh", "Rh", "Rh", "Rh", "Rh", "Rh", "Rh", "Rh", "Rh"], "cell": [[8.060381, -2.686794, 0.0], [2.686794, 8.060381, 0.0], [0.0, 0.0, 19.503282]], "positions": [[8.094146, 2.682088, 15.788709], [2.662419, 2.684017, 15.783828], [2.695641, 5.344007, 15.782791], [8.067814, -2.679776, 15.542368], [8.073588, 0.030822, 15.791836], [9.426327, 4.035336, 17.595993], [4.053031, 4.010029, 17.596391], [6.714081, 1.346747, 17.597617], [1.345636, 1.348705, 17.600184], [1.354494, 4.035243, 17.646587], [-0.000485, -0.016542, 0.029342], [8.05679, -0.013117, 0.018737], [8.074677, 2.714511, 0.033636], [2.705171, 2.668896, 0.015404], [2.693032, 5.39514, 0.030039], [1.341201, 1.330357, 1.927527], [1.346984, 4.053602, 1.888421], [9.433414, 4.018902, 1.975362], [4.035739, 4.009645, 1.930716], [6.71786, 1.362149, 1.92494], [2.660288, 2.676784, 3.74463], [2.690261, 5.335407, 3.754811], [5.377553, 2.699749, 3.991323], [8.075154, 0.022165, 3.735449], [8.088701, 2.665946, 3.738551], [2.96544, 6.235781, 13.500315], [7.773561, -0.802089, 13.49764], [7.227389, 3.001653, 13.502074], [9.403139, 1.370672, 13.748964], [3.516849, 2.440344, 13.49203], [7.52955, 1.113392, 11.678755], [1.602301, 2.19112, 11.67845], [9.13978, 3.246349, 11.677096], [3.210437, 4.324455, 11.677637], [5.372093, 2.720384, 11.640964], [9.399707, 1.377647, 9.765422], [3.471658, 2.447417, 9.765551], [2.955973, 6.196011, 9.7653], [7.785656, -0.752905, 9.766709], [7.268695, 2.99093, 9.764764], [3.209338, 4.32258, 7.853802], [8.056138, -2.648303, 7.88965], [7.529439, 1.118834, 7.849451], [1.598799, 2.192366, 7.851766], [9.13995, 3.248461, 7.852393], [7.772983, -0.801198, 6.032956], [7.225262, 3.017401, 6.035076], [9.399499, 1.369013, 5.786996], [3.51767, 2.436532, 6.037387], [2.964649, 6.239156, 6.03895], [2.725443, -0.007786, 15.786093], [8.038072, 5.378325, 15.791035], [5.381303, -0.02563, 15.77942], [5.377572, 2.69485, 15.53208], [5.386756, 5.402192, 15.791206], [4.048514, 1.345014, 17.607503], [6.729496, -1.357724, 17.61156], [4.03198, 6.72803, 17.611304], [6.719409, 4.023462, 17.614167], [4.029508, -1.335531, 17.63612], [5.38392, 2.686435, 0.014025], [5.365058, 5.361273, 0.017698], [2.683499, 0.004619, 0.019397], [8.095988, 5.348256, 0.023475], [5.401501, 0.00813, 0.014765], [6.73785, 4.034016, 1.920182], [4.054223, -1.345175, 1.890523], [4.050674, 1.340578, 1.925017], [6.739109, -1.392687, 1.931346], [4.003709, 6.72022, 1.93391], [8.040117, 5.367668, 3.736414], [5.385212, -0.028317, 3.749523], [8.056412, -2.70044, 3.950755], [5.393236, 5.403069, 3.739803], [2.731128, -0.01103, 3.747004], [5.652416, 0.863566, 13.497101], [5.087389, 4.576699, 13.495715], [1.85684, 0.316764, 13.503787], [4.036433, -1.315438, 13.74878], [8.890004, 5.121509, 13.495724], [4.842244, 6.488666, 11.680188], [6.976314, 4.877827, 11.679248], [3.767132, 0.559207, 11.677466], [5.898553, -1.05024, 11.676644], [8.057767, -2.653991, 11.643064], [4.02648, -1.310543, 9.767159], [8.847857, 5.134485, 9.766516], [5.640969, 0.823285, 9.765027], [5.098335, 4.618557, 9.766995], [1.893848, 0.304271, 9.768003], [5.898105, -1.047377, 7.853782], [5.370455, 2.7227, 7.889288], [4.840219, 6.490594, 7.856277], [6.97471, 4.884755, 7.857549], [3.766321, 0.564188, 7.858346], [5.083237, 4.578395, 6.034894], [1.856746, 0.313584, 6.033036], [4.02026, -1.303332, 5.804247], [8.886881, 5.130875, 6.039717], [5.65332, 0.866431, 6.030673]]}}, {"cell": "Σ5(100) twist boundary with one Re", "site": "in place of one Rh, 0.1 Å from site 1, with like sites only 2.46 Å apart, 10 neighbours at 2.44–2.80 Å and the next at 3.52", "energy_from_the_grain_eV": 0.069, "k_mesh": [4, 4, 2], "energy_eV": -645982.2697420929, "stress_GPa": [[0.6383, -0.0353, -0.2589], [-0.0353, 0.6069, -0.1069], [-0.2589, -0.1069, -0.3047]], "total_site_moment_bohr_magnetons": 0.0, "start_made_by": "relaxation in the learned potential PET-OMat", "start_angstrom": {"symbols": ["Rh", "Rh", "Rh", "Rh", "Rh", "Rh", "Rh", "Rh", "Rh", "Rh", "Rh", "Rh", "Rh", "Rh", "Rh", "Rh", "Rh", "Rh", "Rh", "Rh", "Rh", "Rh", "Rh", "Rh", "Rh", "Rh", "Rh", "Rh", "Rh", "Rh", "Rh", "Rh", "Rh", "Rh", "Rh", "Rh", "Rh", "Rh", "Rh", "Rh", "Rh", "Rh", "Rh", "Rh", "Rh", "Rh", "Rh", "Rh", "Rh", "Rh", "Rh", "Rh", "Rh", "Rh", "Rh", "Rh", "Rh", "Rh", "Rh", "Rh", "Rh", "Rh", "Rh", "Rh", "Rh", "Rh", "Rh", "Rh", "Rh", "Rh", "Rh", "Rh", "Rh", "Rh", "Re", "Rh", "Rh", "Rh", "Rh", "Rh", "Rh", "Rh", "Rh", "Rh", "Rh", "Rh", "Rh", "Rh", "Rh", "Rh", "Rh", "Rh", "Rh", "Rh", "Rh", "Rh", "Rh", "Rh", "Rh", "Rh"], "cell": [[8.060381, -2.686794, 0.0], [2.686794, 8.060381, 0.0], [0.0, 0.0, 19.503282]], "positions": [[8.086547, 2.691618, 15.784091], [2.651678, 2.69794, 15.780782], [2.67502, 5.356523, 15.785505], [8.055804, -2.674754, 15.532991], [8.058408, 0.039696, 15.787858], [9.411189, 4.042407, 17.604579], [4.028251, 4.027005, 17.602341], [6.704492, 1.365696, 17.602544], [1.324637, 1.348282, 17.606831], [1.33446, 4.034712, 17.638066], [-0.008026, 0.006826, 0.014807], [8.028234, 0.008493, 0.003069], [8.043006, 2.706406, 0.017152], [2.692642, 2.684339, 0.012754], [2.681974, 5.375542, -0.00186], [1.329245, 1.339783, 1.938035], [1.344068, 4.033968, 1.892069], [9.40873, 4.042321, 1.92437], [4.024764, 4.026458, 1.934616], [6.699591, 1.359383, 1.932284], [2.642763, 2.66816, 3.76762], [2.672711, 5.36291, 3.753531], [5.366497, 2.677674, 4.005119], [8.063492, 0.042231, 3.754304], [8.082946, 2.690571, 3.738736], [2.982385, 6.227652, 13.501006], [7.787173, -0.811384, 13.495397], [7.236958, 2.993764, 13.4975], [9.410811, 1.362137, 13.751317], [3.529461, 2.42653, 13.496262], [7.54268, 1.104788, 11.679894], [1.614689, 2.182072, 11.678242], [9.155793, 3.234244, 11.680409], [3.225443, 4.31331, 11.680262], [5.385092, 2.710173, 11.640827], [9.416457, 1.370333, 9.77036], [3.487446, 2.437076, 9.767835], [2.971023, 6.187889, 9.767492], [7.801073, -0.766445, 9.767114], [7.286593, 2.980417, 9.770622], [3.229211, 4.317398, 7.861176], [8.067947, -2.663491, 7.89151], [7.547687, 1.103985, 7.856998], [1.6171, 2.189616, 7.861705], [9.156875, 3.239629, 7.852681], [7.790661, -0.807049, 6.042699], [7.240119, 2.993837, 6.034124], [9.4221, 1.364276, 5.7847], [3.546276, 2.431718, 6.050982], [2.986764, 6.225186, 6.037577], [2.71187, 0.003355, 15.789325], [8.021762, 5.384823, 15.785523], [5.363248, -0.022854, 15.783587], [5.372007, 2.693459, 15.534511], [5.370248, 5.413818, 15.78499], [4.036825, 1.357093, 17.607082], [6.714215, -1.346239, 17.606243], [4.018535, 6.736546, 17.608431], [6.700571, 4.036584, 17.602674], [4.023758, -1.336031, 17.646682], [5.374333, 2.709429, 0.001099], [5.350018, 5.368283, 0.015118], [2.666179, 0.023158, -0.003456], [8.077645, 5.358774, 0.003647], [5.378953, 0.022687, 0.014247], [6.692238, 4.031552, 1.925397], [4.013171, -1.330714, 1.887825], [4.016361, 1.341673, 1.942655], [6.7108, -1.343204, 1.925595], [4.02908, 6.759057, 1.945554], [8.01727, 5.381171, 3.74787], [5.32914, -0.024963, 3.758907], [8.113475, -2.666247, 3.998798], [5.367029, 5.441817, 3.761223], [2.704151, -0.011115, 3.717877], [5.666616, 0.85303, 13.49946], [5.101235, 4.561674, 13.49444], [1.864057, 0.308041, 13.499862], [4.036472, -1.325342, 13.752493], [8.903281, 5.112497, 13.499061], [4.857422, 6.478555, 11.67975], [6.99267, 4.86945, 11.677467], [3.779663, 0.549593, 11.67957], [5.911369, -1.060718, 11.680575], [8.072524, -2.66501, 11.642349], [4.042298, -1.318236, 9.765992], [8.861397, 5.124791, 9.769331], [5.659344, 0.809941, 9.770498], [5.115134, 4.60863, 9.769066], [1.909495, 0.294138, 9.765195], [5.913569, -1.062154, 7.852396], [5.393258, 2.708197, 7.902548], [4.860536, 6.480286, 7.857579], [6.99553, 4.866646, 7.858829], [3.778788, 0.550941, 7.86196], [5.106621, 4.557968, 6.047813], [1.894195, 0.311493, 5.999936], [4.024393, -1.314787, 5.761507], [8.905708, 5.116537, 6.027884], [5.672579, 0.854175, 6.041003]]}, "relaxed_by_dft_angstrom": {"symbols": ["Rh", "Rh", "Rh", "Rh", "Rh", "Rh", "Rh", "Rh", "Rh", "Rh", "Rh", "Rh", "Rh", "Rh", "Rh", "Rh", "Rh", "Rh", "Rh", "Rh", "Rh", "Rh", "Rh", "Rh", "Rh", "Rh", "Rh", "Rh", "Rh", "Rh", "Rh", "Rh", "Rh", "Rh", "Rh", "Rh", "Rh", "Rh", "Rh", "Rh", "Rh", "Rh", "Rh", "Rh", "Rh", "Rh", "Rh", "Rh", "Rh", "Rh", "Rh", "Rh", "Rh", "Rh", "Rh", "Rh", "Rh", "Rh", "Rh", "Rh", "Rh", "Rh", "Rh", "Rh", "Rh", "Rh", "Rh", "Rh", "Rh", "Rh", "Rh", "Rh", "Rh", "Rh", "Re", "Rh", "Rh", "Rh", "Rh", "Rh", "Rh", "Rh", "Rh", "Rh", "Rh", "Rh", "Rh", "Rh", "Rh", "Rh", "Rh", "Rh", "Rh", "Rh", "Rh", "Rh", "Rh", "Rh", "Rh", "Rh"], "cell": [[8.060381, -2.686794, 0.0], [2.686794, 8.060381, 0.0], [0.0, 0.0, 19.503282]], "positions": [[8.079722, 2.692383, 15.784222], [2.647747, 2.694914, 15.779857], [2.670512, 5.355611, 15.786767], [8.05212, -2.674725, 15.538157], [8.047905, 0.037863, 15.789061], [9.408627, 4.039831, 17.60144], [4.02196, 4.02538, 17.602742], [6.695589, 1.367392, 17.600597], [1.318926, 1.346797, 17.607526], [1.323731, 4.030217, 17.633233], [-0.013685, 0.004814, 0.013864], [8.020138, 0.00933, 0.00196], [8.037841, 2.704674, 0.017365], [2.684421, 2.682062, 0.014379], [2.674254, 5.370929, -0.003611], [1.322177, 1.337855, 1.93908], [1.338037, 4.028473, 1.894582], [9.403874, 4.039657, 1.925529], [4.0183, 4.023436, 1.93565], [6.692881, 1.361423, 1.931366], [2.63967, 2.659738, 3.772405], [2.666079, 5.361549, 3.754743], [5.359385, 2.667233, 3.996306], [8.054098, 0.038918, 3.755382], [8.076981, 2.688956, 3.738894], [2.986358, 6.227099, 13.503561], [7.793347, -0.809045, 13.493324], [7.24382, 2.99493, 13.495001], [9.413566, 1.36323, 13.746885], [3.533059, 2.429436, 13.496938], [7.548782, 1.105565, 11.681198], [1.620196, 2.182731, 11.678158], [9.161308, 3.234575, 11.678949], [3.231472, 4.315063, 11.678909], [5.390148, 2.710906, 11.64201], [9.422876, 1.371058, 9.769251], [3.493432, 2.436783, 9.768327], [2.976198, 6.190687, 9.766531], [7.807613, -0.765957, 9.765917], [7.293251, 2.981944, 9.770453], [3.23822, 4.319795, 7.863533], [8.077522, -2.661423, 7.885554], [7.553604, 1.106726, 7.856657], [1.621463, 2.192013, 7.861513], [9.163529, 3.241134, 7.850406], [7.799153, -0.803219, 6.045506], [7.246141, 2.997133, 6.034615], [9.426183, 1.364009, 5.789489], [3.552272, 2.44152, 6.057206], [2.99562, 6.22404, 6.03681], [2.704637, 0.002582, 15.792118], [8.019775, 5.385936, 15.784746], [5.357353, -0.020728, 15.786098], [5.368395, 2.695388, 15.541934], [5.365433, 5.414134, 15.785294], [4.029806, 1.357294, 17.610171], [6.708221, -1.347178, 17.607493], [4.014431, 6.734644, 17.612039], [6.697653, 4.039685, 17.601146], [4.018417, -1.33543, 17.648577], [5.368548, 2.709064, 0.0015], [5.344422, 5.365408, 0.01649], [2.662951, 0.022135, 0.001809], [8.073008, 5.354538, 0.003476], [5.37286, 0.022067, 0.01719], [6.687787, 4.034077, 1.927191], [4.00618, -1.333629, 1.893361], [4.012693, 1.340791, 1.952453], [6.703551, -1.345537, 1.921656], [4.017472, 6.755351, 1.944772], [8.003448, 5.381417, 3.755338], [5.321615, -0.026779, 3.758375], [8.110795, -2.669584, 3.993364], [5.356392, 5.445961, 3.765551], [2.67952, -0.018498, 3.694203], [5.672435, 0.852812, 13.501694], [5.10759, 4.563714, 13.493021], [1.870752, 0.308485, 13.49999], [4.040961, -1.325273, 13.748822], [8.907158, 5.113943, 13.499745], [4.861701, 6.479685, 11.67859], [6.997157, 4.870865, 11.675778], [3.784534, 0.550377, 11.680198], [5.916749, -1.059006, 11.679543], [8.077103, -2.66428, 11.643936], [4.04902, -1.316382, 9.765741], [8.868229, 5.125627, 9.767621], [5.665911, 0.810495, 9.770717], [5.120551, 4.609543, 9.768224], [1.914591, 0.295519, 9.764639], [5.921975, -1.063106, 7.852921], [5.400348, 2.70946, 7.903508], [4.868738, 6.486892, 7.852098], [6.999881, 4.869917, 7.857867], [3.787512, 0.553329, 7.859329], [5.113642, 4.557616, 6.049748], [1.920363, 0.31322, 5.986276], [4.030557, -1.314383, 5.771491], [8.916454, 5.120233, 6.024309], [5.682274, 0.856243, 6.038505]]}}, {"cell": "Σ5(100) twist boundary with one Re", "site": "in place of one Rh, 0.0 Å from site 4, 12 neighbours at 2.66 Å and the next at 3.79", "energy_from_the_grain_eV": 0.139, "k_mesh": [4, 4, 2], "energy_eV": -645982.199269985, "stress_GPa": [[0.6627, 0.0, -0.0], [0.0, 0.6627, -0.0], [-0.0, -0.0, -0.371]], "total_site_moment_bohr_magnetons": 0.0, "start_made_by": "relaxation in the learned potential PET-OMat", "start_angstrom": {"symbols": ["Rh", "Rh", "Rh", "Rh", "Rh", "Rh", "Rh", "Rh", "Rh", "Rh", "Rh", "Rh", "Rh", "Rh", "Rh", "Rh", "Rh", "Rh", "Rh", "Rh", "Rh", "Rh", "Rh", "Rh", "Rh", "Rh", "Rh", "Rh", "Rh", "Rh", "Rh", "Rh", "Rh", "Rh", "Rh", "Rh", "Rh", "Rh", "Rh", "Rh", "Rh", "Rh", "Rh", "Rh", "Rh", "Rh", "Rh", "Rh", "Rh", "Rh", "Rh", "Rh", "Rh", "Rh", "Rh", "Rh", "Rh", "Rh", "Rh", "Rh", "Re", "Rh", "Rh", "Rh", "Rh", "Rh", "Rh", "Rh", "Rh", "Rh", "Rh", "Rh", "Rh", "Rh", "Rh", "Rh", "Rh", "Rh", "Rh", "Rh", "Rh", "Rh", "Rh", "Rh", "Rh", "Rh", "Rh", "Rh", "Rh", "Rh", "Rh", "Rh", "Rh", "Rh", "Rh", "Rh", "Rh", "Rh", "Rh", "Rh"], "cell": [[8.060381, -2.686794, 0.0], [2.686794, 8.060381, 0.0], [0.0, 0.0, 19.503282]], "positions": [[8.089098, 2.698088, 15.789507], [2.663806, 2.706504, 15.789507], [2.675656, 5.36786, 15.778362], [8.063245, -2.671292, 15.528768], [8.077248, 0.036731, 15.778362], [9.418394, 4.046183, 17.604927], [4.049703, 4.022084, 17.617537], [6.703202, 1.382508, 17.617537], [1.33451, 1.358408, 17.604927], [1.346261, 4.045693, 17.644226], [0.002864, 0.015502, 0.015311], [8.037704, 0.000137, 0.015311], [8.033962, 2.709544, 0.015311], [2.718942, 2.695048, 0.015311], [2.715199, 5.404454, 0.015311], [1.33451, 1.358408, 1.928979], [1.346261, 4.045693, 1.889678], [9.418394, 4.046183, 1.928979], [4.049703, 4.022084, 1.916368], [6.703202, 1.382508, 1.916368], [2.663806, 2.706504, 3.744398], [2.675656, 5.36786, 3.755542], [5.376452, 2.702296, 4.013604], [8.077248, 0.036731, 3.755542], [8.089098, 2.698088, 3.744398], [2.973656, 6.221687, 13.493445], [7.779247, -0.817095, 13.493445], [7.232075, 2.987421, 13.499595], [9.406642, 1.358899, 13.750469], [3.520828, 2.417171, 13.499595], [7.536387, 1.098726, 11.678545], [1.608553, 2.174283, 11.677857], [9.144351, 3.230308, 11.677857], [3.216518, 4.305865, 11.678545], [5.376452, 2.702296, 11.642317], [9.406642, 1.358899, 9.766952], [3.479187, 2.430419, 9.766952], [2.961884, 6.176466, 9.766952], [7.791019, -0.771874, 9.766952], [7.273716, 2.974172, 9.766952], [3.216518, 4.305865, 7.855361], [8.063245, -2.671292, 7.89707], [7.536387, 1.098726, 7.855361], [1.608553, 2.174283, 7.856049], [9.144351, 3.230308, 7.856049], [7.779247, -0.817095, 6.04046], [7.232075, 2.987421, 6.034309], [9.406642, 1.358899, 5.783437], [3.520828, 2.417171, 6.034309], [2.973656, 6.221687, 6.04046], [2.710887, 0.0015, 15.778362], [8.042016, 5.403091, 15.778362], [5.372244, -0.01035, 15.789507], [5.376452, 2.702296, 15.520302], [5.380661, 5.414942, 15.789507], [4.056664, 1.375546, 17.617537], [6.720339, -1.339646, 17.604927], [4.032563, 6.744238, 17.604927], [6.696239, 4.029045, 17.617537], [4.033055, -1.327895, 17.644226], [5.376452, 2.702296, 0.015311], [5.369204, 5.359806, 0.015311], [2.674294, 0.041043, 0.015311], [8.078611, 5.363548, 0.015311], [5.3837, 0.044786, 0.015311], [6.696239, 4.029045, 1.916368], [4.033055, -1.327895, 1.889678], [4.056664, 1.375546, 1.916368], [6.720339, -1.339646, 1.928979], [4.032563, 6.744238, 1.928979], [8.042016, 5.403091, 3.755542], [5.372244, -0.01035, 3.744398], [8.063245, -2.671292, 4.005138], [5.380661, 5.414942, 3.744398], [2.710887, 0.0015, 3.755542], [5.661577, 0.846672, 13.499595], [5.091328, 4.557919, 13.499595], [1.857062, 0.2995, 13.493445], [4.033055, -1.327895, 13.750469], [8.895843, 5.105091, 13.493445], [4.848439, 6.470195, 11.677857], [6.980021, 4.86223, 11.678545], [3.772882, 0.542362, 11.678545], [5.904464, -1.065603, 11.677857], [8.063245, -2.671292, 11.636835], [4.033055, -1.327895, 9.766952], [8.850622, 5.116864, 9.766952], [5.648328, 0.805032, 9.766952], [5.104576, 4.599559, 9.766952], [1.902282, 0.287727, 9.766952], [5.904464, -1.065603, 7.856049], [5.376452, 2.702296, 7.891587], [4.848439, 6.470195, 7.856049], [6.980021, 4.86223, 7.855361], [3.772882, 0.542362, 7.855361], [5.091328, 4.557919, 6.034309], [1.857062, 0.2995, 6.04046], [4.033055, -1.327895, 5.783437], [8.895843, 5.105091, 6.04046], [5.661577, 0.846672, 6.034309]]}, "relaxed_by_dft_angstrom": {"symbols": ["Rh", "Rh", "Rh", "Rh", "Rh", "Rh", "Rh", "Rh", "Rh", "Rh", "Rh", "Rh", "Rh", "Rh", "Rh", "Rh", "Rh", "Rh", "Rh", "Rh", "Rh", "Rh", "Rh", "Rh", "Rh", "Rh", "Rh", "Rh", "Rh", "Rh", "Rh", "Rh", "Rh", "Rh", "Rh", "Rh", "Rh", "Rh", "Rh", "Rh", "Rh", "Rh", "Rh", "Rh", "Rh", "Rh", "Rh", "Rh", "Rh", "Rh", "Rh", "Rh", "Rh", "Rh", "Rh", "Rh", "Rh", "Rh", "Rh", "Rh", "Re", "Rh", "Rh", "Rh", "Rh", "Rh", "Rh", "Rh", "Rh", "Rh", "Rh", "Rh", "Rh", "Rh", "Rh", "Rh", "Rh", "Rh", "Rh", "Rh", "Rh", "Rh", "Rh", "Rh", "Rh", "Rh", "Rh", "Rh", "Rh", "Rh", "Rh", "Rh", "Rh", "Rh", "Rh", "Rh", "Rh", "Rh", "Rh", "Rh"], "cell": [[8.060381, -2.686794, 0.0], [2.686794, 8.060381, 0.0], [0.0, 0.0, 19.503282]], "positions": [[8.090322, 2.698314, 15.791147], [2.662582, 2.706277, 15.791147], [2.675248, 5.367418, 15.776909], [8.063245, -2.671292, 15.531345], [8.077656, 0.037173, 15.776909], [9.420282, 4.044296, 17.606429], [4.053578, 4.021196, 17.618765], [6.699325, 1.383396, 17.618765], [1.332622, 1.360296, 17.606429], [1.346261, 4.045693, 17.646069], [0.002864, 0.015502, 0.015311], [8.036189, 0.001426, 0.015311], [8.031459, 2.706036, 0.015311], [2.721445, 2.698556, 0.015311], [2.716715, 5.403165, 0.015311], [1.332622, 1.360296, 1.927476], [1.346261, 4.045693, 1.887835], [9.420282, 4.044296, 1.927476], [4.053578, 4.021196, 1.91514], [6.699325, 1.383396, 1.91514], [2.662582, 2.706277, 3.742758], [2.675248, 5.367418, 3.756996], [5.376452, 2.702296, 4.008557], [8.077656, 0.037173, 3.756996], [8.090322, 2.698314, 3.742758], [2.973491, 6.221169, 13.492661], [7.779413, -0.816578, 13.492661], [7.233588, 2.986739, 13.500696], [9.406642, 1.358899, 13.745468], [3.519316, 2.417852, 13.500696], [7.536099, 1.098995, 11.678852], [1.608591, 2.173406, 11.67834], [9.144313, 3.231185, 11.67834], [3.216805, 4.305597, 11.678852], [5.376452, 2.702296, 11.643864], [9.406642, 1.358899, 9.766952], [3.479892, 2.430071, 9.766952], [2.962672, 6.175975, 9.766952], [7.790231, -0.771383, 9.766952], [7.273012, 2.974521, 9.766952], [3.216805, 4.305597, 7.855052], [8.063245, -2.671292, 7.898161], [7.536099, 1.098995, 7.855052], [1.608591, 2.173406, 7.855565], [9.144313, 3.231185, 7.855565], [7.779413, -0.816578, 6.041244], [7.233588, 2.986739, 6.033209], [9.406642, 1.358899, 5.788437], [3.519316, 2.417852, 6.033209], [2.973491, 6.221169, 6.041244], [2.71133, 0.001092, 15.776909], [8.041574, 5.4035, 15.776909], [5.37247, -0.011574, 15.791147], [5.376452, 2.702296, 15.525348], [5.380434, 5.416166, 15.791147], [4.057552, 1.379422, 17.618765], [6.718452, -1.341534, 17.606429], [4.034452, 6.746126, 17.606429], [6.695352, 4.025169, 17.618765], [4.033055, -1.327895, 17.646069], [5.376452, 2.702296, 0.015311], [5.372712, 5.357303, 0.015311], [2.675582, 0.042559, 0.015311], [8.077321, 5.362033, 0.015311], [5.380192, 0.047289, 0.015311], [6.695352, 4.025169, 1.91514], [4.033055, -1.327895, 1.887835], [4.057552, 1.379422, 1.91514], [6.718452, -1.341534, 1.927476], [4.034452, 6.746126, 1.927476], [8.041574, 5.4035, 3.756996], [5.37247, -0.011574, 3.742758], [8.063245, -2.671292, 4.00256], [5.380434, 5.416166, 3.742758], [2.71133, 0.001092, 3.756996], [5.660895, 0.845159, 13.500696], [5.092009, 4.559432, 13.500696], [1.857579, 0.299335, 13.492661], [4.033055, -1.327895, 13.745468], [8.895325, 5.105257, 13.492661], [4.847562, 6.470157, 11.67834], [6.979753, 4.861943, 11.678852], [3.773151, 0.542649, 11.678852], [5.905341, -1.065565, 11.67834], [8.063245, -2.671292, 11.635744], [4.033055, -1.327895, 9.766952], [8.850131, 5.116075, 9.766952], [5.648677, 0.805736, 9.766952], [5.104227, 4.598856, 9.766952], [1.902773, 0.288516, 9.766952], [5.905341, -1.065565, 7.855565], [5.376452, 2.702296, 7.890041], [4.847562, 6.470157, 7.855565], [6.979753, 4.861943, 7.855052], [3.773151, 0.542649, 7.855052], [5.092009, 4.559432, 6.033209], [1.857579, 0.299335, 6.041244], [4.033055, -1.327895, 5.788437], [8.895325, 5.105257, 6.041244], [5.660895, 0.845159, 6.033209]]}}], "run_times": ["r²SCAN equation of state in the DFT code (1 atoms): 7 s on 16 vCPUs (AMD EPYC).", "vibrations with the learned potential PET-OMat (108 atoms): 112 s on 16 vCPUs (AMD EPYC).", "search for sites, and vibrations, with the learned potential PET-OMat, 4 runs (88 to 108 atoms): 70 to 148 s each on 16 vCPUs (Intel Xeon).", "r²SCAN relaxation, 14 runs (88 to 108 atoms): 40 to 845 s each on 16 vCPUs (AMD EPYC, Intel Xeon).", "search for the boundary's structure with the learned potential PET-OMat, 3 runs (88 to 100 atoms): 59 to 96 s each on 16 vCPUs (AMD EPYC)."]}